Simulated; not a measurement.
{"material": "Nb in Rh at 650 K", "family": "solutes at the grain boundaries of liners, plugs and other chip metals", "design": {"metal": "Rh", "solute": "Nb", "kelvin": 650}, "subject": "A solute's segregation to high-angle grain boundaries of a metal", "method": "The DFT code: r²SCAN with PAW at 420 eV and Gaussian smearing of 0.2 eV, extrapolated to none, with spin where the host is Co, and a starting spin on solutes that may keep one. One solute lies in a crystal of 96 to 128 atoms, or at one of three high-angle boundaries in a periodic bicrystal of 80 to 112. The learned potential PET-OMat (or PET-MAD, for Ti, and for O and F in Co, Mo and W) picks up to four sites at each, and DFT relaxes them. The boundaries' widths, the harmonic vibrations and the thermal expansion come from such a potential. White and Coghlan's isotherm combines the sites. Each energy is corrected, from DFT's stress, for the strain that the cell would release if the grain could swell or the boundary widen. The boundary's stiffness is the potential's.", "check_against_measurements": {"summary": "No usable free energy of one solute was found measured in any of these metals, so the checks are on others. On fourteen pairs in Cu, Ni, Al, Pt and Nb, the change between two solutes was 0.28 eV off, against 0.46 for predicting no change, and on ten in Fe it was 0.55 against 0.35, mostly since P and S were 1.1 and 0.7 eV too strong, with nearly every large change in the right direction. The measured values were about 0.6 of ours, so the error grows with the strength. Four pairs in hcp metals were checked, which is too few for a verdict. Ca and Y in Mg (−0.37 and −0.25 eV) were near the −0.32 and −0.27 that we derived from single boundaries' profiles (Mouhib 2024, whose own value from the peak is about −0.16, and Robson 2016). Co and Cr in Zr were too strong by 1.2 and 0.5 eV, against tracer diffusion's −0.07 and 0 (Corvalán Moya 2007), and the cause is unchecked. In an as-grown Ru film, which needn't be at equilibrium, one impurity that segregates in our calculation wasn't enriched at the boundaries (Wang and co-workers). Nothing checks the deepest site or the added volume, and the clean boundaries' energies, which the reports print, failed a check against hot metals, by threefold in W and Mo.", "properties": {"free energy of segregation to the boundaries": {"bar": "unchecked", "least_change_taken_as_resolved": "0.7 eV"}}, "failed": {"a clean boundary's energy": "an error in a change of 0.60 in the logarithm, against a bar of 0.30 and 0.50 for predicting no change"}}, "limits": "Three ordered boundaries stand for a polycrystal's. The sites fill independently, so solutes neither attract nor repel one another, beyond their own images 5 to 10 Å away. Whether the solute would dissolve or precipitate isn't tested. A site is set aside if the boundary rebuilds around it and stays so without the solute. In the small cell one grain can slide about 1 Å towards a solute. Such sites are kept, and their number is rough. A solute with no preference comes out near −0.05 eV, since the sites that are counted can make several monolayers. The boundaries in Ti, hcp Co and Au include twins or other boundaries of low energy, since some that are more general rebuild in the potential. r²SCAN in the DFT code gives hcp Co a fault of −75 mJ/m², against a measured 27 (Korner 1983), and magnetises Pd, which is held nonmagnetic here. The causes are unchecked. A solute with spin starts from one state in each cell, and no lower one is sought. In test cells of non-magnetic metals, of which only Cu's had a grain boundary, other starts lowered none by more than 0.13 eV, except Co in Au (0.7 eV). At the twist boundaries of Ti and hcp Co, the k-mesh lacks some of the cell's symmetry along its long axis, which the DFT code may warn of. The effect wasn't measured.", "values": [{"property": "volume that one dissolved atom adds", "value": 3.485, "unit": "Å³"}, {"property": "free energy of segregation to the boundaries", "value": -0.211, "unit": "eV"}, {"property": "segregation energy at the deepest site that was calculated", "value": -0.207, "unit": "eV"}], "free_energy_of_segregation_eV_by_kelvin": {"400": -0.198, "500": -0.203, "600": -0.208, "700": -0.214, "800": -0.222, "900": -0.23}, "report": "Rh is fcc here, with a = 3.800 Å and a bulk modulus of 282 GPa.\nIn the grain, Nb (in place of one Rh, 12 neighbours at 2.69 Å and the next at 3.80) changes the volume by +3.49 Å³, or +25% of one Rh atom's. The learned potential PET-OMat relaxed that cell, and r²SCAN relaxed it further.\nThe energy to move one Nb from the grain to each site, without vibrations, so that a negative one attracts it. The learned potential PET-OMat picked and first relaxed these sites, and r²SCAN in the DFT code relaxed them further wherever its forces asked for that. A site's number names a place in that clean boundary, and is the same for every solute in this metal. Its count can take in other sites that are nearly alike.\n  Σ5(210) tilt, clean 1.48 J/m² at 0 K:\n    -0.17 eV, counted as 12.4 sites/nm² (in place of one Rh, 0.2 Å from site 3, 11 neighbours at 2.61–2.85 Å and the next at 3.48)\n    -0.15 eV, counted as 6.2 sites/nm² (in place of one Rh, 0.1 Å from site 4, 12 neighbours at 2.58–2.80 Å and the next at 3.64)\n    +0.03 eV, counted as 6.2 sites/nm² (in place of one Rh, 0.0 Å from site 2, 12 neighbours at 2.74–2.85 Å and the next at 3.80)\n  Σ9(221) tilt, clean 1.19 J/m² at 0 K:\n    -0.16 eV, counted as 9.2 sites/nm² (in place of one Rh, 0.0 Å from site 6, with like sites only 2.68 Å apart, 12 neighbours at 2.66–2.74 Å and the next at 3.77)\n    -0.10 eV, counted as 9.2 sites/nm² (in place of one Rh, 0.2 Å from site 2, with like sites only 2.69 Å apart, 11 neighbours at 2.49–3.05 Å and the next at 3.60)\n    +0.03 eV, counted as 9.2 sites/nm² (in place of one Rh, 0.1 Å from site 4, with like sites only 2.69 Å apart, 11 neighbours at 2.63–2.74 Å and the next at 3.64)\n  Σ5(100) twist, clean 1.22 J/m² at 0 K:\n    -0.21 eV, counted as 22.2 sites/nm² (in place of one Rh, 0.1 Å from site 3, with like sites only 2.67 Å apart, 12 neighbours at 2.63–2.76 Å and the next at 3.74)\n    -0.04 eV, counted as 5.5 sites/nm² (in place of one Rh, 0.0 Å from site 2, 12 neighbours at 2.72–2.81 Å and the next at 3.75)\n    -0.00 eV, counted as 22.2 sites/nm² (in place of one Rh, 0.1 Å from site 1, with like sites only 2.46 Å apart, 10 neighbours at 2.44–2.74 Å and the next at 3.33)\nTo the three boundaries together, at 650 K and a quarter of a monolayer, the free energy of segregation is -0.21 eV. It would be -0.19 without the vibrations and thermal expansion, which are the learned potential's, on the structures that it relaxed.", "cells": [{"cell": "clean grain", "k_mesh": [6, 6, 6], "energy_eV": -692849.3279165209, "stress_GPa": [[-0.2297, 0.0, -0.0], [0.0, -0.2297, 0.0], [-0.0, 0.0, -0.2297]], "total_site_moment_bohr_magnetons": 0.0, "start_made_by": "the ideal lattice", "start_angstrom": {"symbols": ["Rh", "Rh", "Rh", "Rh", "Rh", "Rh", "Rh", "Rh", "Rh", "Rh", "Rh", "Rh", "Rh", "Rh", "Rh", "Rh", "Rh", "Rh", "Rh", "Rh", "Rh", "Rh", "Rh", "Rh", "Rh", "Rh", "Rh", "Rh", "Rh", "Rh", "Rh", "Rh", "Rh", "Rh", "Rh", "Rh", "Rh", "Rh", "Rh", "Rh", "Rh", "Rh", "Rh", "Rh", "Rh", "Rh", "Rh", "Rh", "Rh", "Rh", "Rh", "Rh", "Rh", "Rh", "Rh", "Rh", "Rh", "Rh", "Rh", "Rh", "Rh", "Rh", "Rh", "Rh", "Rh", "Rh", "Rh", "Rh", "Rh", "Rh", "Rh", "Rh", "Rh", "Rh", "Rh", "Rh", "Rh", "Rh", "Rh", "Rh", "Rh", "Rh", "Rh", "Rh", "Rh", "Rh", "Rh", "Rh", "Rh", "Rh", "Rh", "Rh", "Rh", "Rh", "Rh", "Rh", "Rh", "Rh", "Rh", "Rh", "Rh", "Rh", "Rh", "Rh", "Rh", "Rh", "Rh", "Rh"], "cell": [[11.3991, 0.0, 0.0], [0.0, 11.3991, 0.0], [0.0, 0.0, 11.3991]], "positions": [[0.0, 0.0, 0.0], [0.0, 1.89985, 1.89985], [1.89985, 0.0, 1.89985], [1.89985, 1.89985, 0.0], [0.0, 0.0, 3.7997], [0.0, 1.89985, 5.69955], [1.89985, 0.0, 5.69955], [1.89985, 1.89985, 3.7997], [0.0, 0.0, 7.5994], [0.0, 1.89985, 9.49925], [1.89985, 0.0, 9.49925], [1.89985, 1.89985, 7.5994], [0.0, 3.7997, 0.0], [0.0, 5.69955, 1.89985], [1.89985, 3.7997, 1.89985], [1.89985, 5.69955, 0.0], [0.0, 3.7997, 3.7997], [0.0, 5.69955, 5.69955], [1.89985, 3.7997, 5.69955], [1.89985, 5.69955, 3.7997], [0.0, 3.7997, 7.5994], [0.0, 5.69955, 9.49925], [1.89985, 3.7997, 9.49925], [1.89985, 5.69955, 7.5994], [0.0, 7.5994, 0.0], [0.0, 9.49925, 1.89985], [1.89985, 7.5994, 1.89985], [1.89985, 9.49925, 0.0], [0.0, 7.5994, 3.7997], [0.0, 9.49925, 5.69955], [1.89985, 7.5994, 5.69955], [1.89985, 9.49925, 3.7997], [0.0, 7.5994, 7.5994], [0.0, 9.49925, 9.49925], [1.89985, 7.5994, 9.49925], [1.89985, 9.49925, 7.5994], [3.7997, 0.0, 0.0], [3.7997, 1.89985, 1.89985], [5.69955, 0.0, 1.89985], [5.69955, 1.89985, 0.0], [3.7997, 0.0, 3.7997], [3.7997, 1.89985, 5.69955], [5.69955, 0.0, 5.69955], [5.69955, 1.89985, 3.7997], [3.7997, 0.0, 7.5994], [3.7997, 1.89985, 9.49925], [5.69955, 0.0, 9.49925], [5.69955, 1.89985, 7.5994], [3.7997, 3.7997, 0.0], [3.7997, 5.69955, 1.89985], [5.69955, 3.7997, 1.89985], [5.69955, 5.69955, 0.0], [3.7997, 3.7997, 3.7997], [3.7997, 5.69955, 5.69955], [5.69955, 3.7997, 5.69955], [5.69955, 5.69955, 3.7997], [3.7997, 3.7997, 7.5994], [3.7997, 5.69955, 9.49925], [5.69955, 3.7997, 9.49925], [5.69955, 5.69955, 7.5994], [3.7997, 7.5994, 0.0], [3.7997, 9.49925, 1.89985], [5.69955, 7.5994, 1.89985], [5.69955, 9.49925, 0.0], [3.7997, 7.5994, 3.7997], [3.7997, 9.49925, 5.69955], [5.69955, 7.5994, 5.69955], [5.69955, 9.49925, 3.7997], [3.7997, 7.5994, 7.5994], [3.7997, 9.49925, 9.49925], [5.69955, 7.5994, 9.49925], [5.69955, 9.49925, 7.5994], [7.5994, 0.0, 0.0], [7.5994, 1.89985, 1.89985], [9.49925, 0.0, 1.89985], [9.49925, 1.89985, 0.0], [7.5994, 0.0, 3.7997], [7.5994, 1.89985, 5.69955], [9.49925, 0.0, 5.69955], [9.49925, 1.89985, 3.7997], [7.5994, 0.0, 7.5994], [7.5994, 1.89985, 9.49925], [9.49925, 0.0, 9.49925], [9.49925, 1.89985, 7.5994], [7.5994, 3.7997, 0.0], [7.5994, 5.69955, 1.89985], [9.49925, 3.7997, 1.89985], [9.49925, 5.69955, 0.0], [7.5994, 3.7997, 3.7997], [7.5994, 5.69955, 5.69955], [9.49925, 3.7997, 5.69955], [9.49925, 5.69955, 3.7997], [7.5994, 3.7997, 7.5994], [7.5994, 5.69955, 9.49925], [9.49925, 3.7997, 9.49925], [9.49925, 5.69955, 7.5994], [7.5994, 7.5994, 0.0], [7.5994, 9.49925, 1.89985], [9.49925, 7.5994, 1.89985], [9.49925, 9.49925, 0.0], [7.5994, 7.5994, 3.7997], [7.5994, 9.49925, 5.69955], [9.49925, 7.5994, 5.69955], [9.49925, 9.49925, 3.7997], [7.5994, 7.5994, 7.5994], [7.5994, 9.49925, 9.49925], [9.49925, 7.5994, 9.49925], [9.49925, 9.49925, 7.5994]]}, "relaxed_by_dft_angstrom": {"symbols": ["Rh", "Rh", "Rh", "Rh", "Rh", "Rh", "Rh", "Rh", "Rh", "Rh", "Rh", "Rh", "Rh", "Rh", "Rh", "Rh", "Rh", "Rh", "Rh", "Rh", "Rh", "Rh", "Rh", "Rh", "Rh", "Rh", "Rh", "Rh", "Rh", "Rh", "Rh", "Rh", "Rh", "Rh", "Rh", "Rh", "Rh", "Rh", "Rh", "Rh", "Rh", "Rh", "Rh", "Rh", "Rh", "Rh", "Rh", "Rh", "Rh", "Rh", "Rh", "Rh", "Rh", "Rh", "Rh", "Rh", "Rh", "Rh", "Rh", "Rh", "Rh", "Rh", "Rh", "Rh", "Rh", "Rh", "Rh", "Rh", "Rh", "Rh", "Rh", "Rh", "Rh", "Rh", "Rh", "Rh", "Rh", "Rh", "Rh", "Rh", "Rh", "Rh", "Rh", "Rh", "Rh", "Rh", "Rh", "Rh", "Rh", "Rh", "Rh", "Rh", "Rh", "Rh", "Rh", "Rh", "Rh", "Rh", "Rh", "Rh", "Rh", "Rh", "Rh", "Rh", "Rh", "Rh", "Rh", "Rh"], "cell": [[11.3991, 0.0, 0.0], [0.0, 11.3991, 0.0], [0.0, 0.0, 11.3991]], "positions": [[-0.0, -0.0, -0.0], [-0.0, 1.89985, 1.89985], [1.89985, -0.0, 1.89985], [1.89985, 1.89985, -0.0], [-0.0, -0.0, 3.7997], [-0.0, 1.89985, 5.69955], [1.89985, -0.0, 5.69955], [1.89985, 1.89985, 3.7997], [-0.0, -0.0, 7.5994], [-0.0, 1.89985, 9.49925], [1.89985, -0.0, 9.49925], [1.89985, 1.89985, 7.5994], [-0.0, 3.7997, -0.0], [-0.0, 5.69955, 1.89985], [1.89985, 3.7997, 1.89985], [1.89985, 5.69955, -0.0], [-0.0, 3.7997, 3.7997], [-0.0, 5.69955, 5.69955], [1.89985, 3.7997, 5.69955], [1.89985, 5.69955, 3.7997], [-0.0, 3.7997, 7.5994], [-0.0, 5.69955, 9.49925], [1.89985, 3.7997, 9.49925], [1.89985, 5.69955, 7.5994], [-0.0, 7.5994, -0.0], [-0.0, 9.49925, 1.89985], [1.89985, 7.5994, 1.89985], [1.89985, 9.49925, -0.0], [-0.0, 7.5994, 3.7997], [-0.0, 9.49925, 5.69955], [1.89985, 7.5994, 5.69955], [1.89985, 9.49925, 3.7997], [-0.0, 7.5994, 7.5994], [-0.0, 9.49925, 9.49925], [1.89985, 7.5994, 9.49925], [1.89985, 9.49925, 7.5994], [3.7997, -0.0, -0.0], [3.7997, 1.89985, 1.89985], [5.69955, -0.0, 1.89985], [5.69955, 1.89985, -0.0], [3.7997, -0.0, 3.7997], [3.7997, 1.89985, 5.69955], [5.69955, -0.0, 5.69955], [5.69955, 1.89985, 3.7997], [3.7997, -0.0, 7.5994], [3.7997, 1.89985, 9.49925], [5.69955, -0.0, 9.49925], [5.69955, 1.89985, 7.5994], [3.7997, 3.7997, -0.0], [3.7997, 5.69955, 1.89985], [5.69955, 3.7997, 1.89985], [5.69955, 5.69955, -0.0], [3.7997, 3.7997, 3.7997], [3.7997, 5.69955, 5.69955], [5.69955, 3.7997, 5.69955], [5.69955, 5.69955, 3.7997], [3.7997, 3.7997, 7.5994], [3.7997, 5.69955, 9.49925], [5.69955, 3.7997, 9.49925], [5.69955, 5.69955, 7.5994], [3.7997, 7.5994, -0.0], [3.7997, 9.49925, 1.89985], [5.69955, 7.5994, 1.89985], [5.69955, 9.49925, -0.0], [3.7997, 7.5994, 3.7997], [3.7997, 9.49925, 5.69955], [5.69955, 7.5994, 5.69955], [5.69955, 9.49925, 3.7997], [3.7997, 7.5994, 7.5994], [3.7997, 9.49925, 9.49925], [5.69955, 7.5994, 9.49925], [5.69955, 9.49925, 7.5994], [7.5994, -0.0, -0.0], [7.5994, 1.89985, 1.89985], [9.49925, -0.0, 1.89985], [9.49925, 1.89985, -0.0], [7.5994, -0.0, 3.7997], [7.5994, 1.89985, 5.69955], [9.49925, -0.0, 5.69955], [9.49925, 1.89985, 3.7997], [7.5994, -0.0, 7.5994], [7.5994, 1.89985, 9.49925], [9.49925, -0.0, 9.49925], [9.49925, 1.89985, 7.5994], [7.5994, 3.7997, -0.0], [7.5994, 5.69955, 1.89985], [9.49925, 3.7997, 1.89985], [9.49925, 5.69955, -0.0], [7.5994, 3.7997, 3.7997], [7.5994, 5.69955, 5.69955], [9.49925, 3.7997, 5.69955], [9.49925, 5.69955, 3.7997], [7.5994, 3.7997, 7.5994], [7.5994, 5.69955, 9.49925], [9.49925, 3.7997, 9.49925], [9.49925, 5.69955, 7.5994], [7.5994, 7.5994, -0.0], [7.5994, 9.49925, 1.89985], [9.49925, 7.5994, 1.89985], [9.49925, 9.49925, -0.0], [7.5994, 7.5994, 3.7997], [7.5994, 9.49925, 5.69955], [9.49925, 7.5994, 5.69955], [9.49925, 9.49925, 3.7997], [7.5994, 7.5994, 7.5994], [7.5994, 9.49925, 9.49925], [9.49925, 7.5994, 9.49925], [9.49925, 9.49925, 7.5994]]}}, {"cell": "grain with one Nb", "site": "in place of one Rh, 12 neighbours at 2.69 Å and the next at 3.80", "energy_from_the_grain_eV": 0.0, "k_mesh": [6, 6, 6], "energy_eV": -690999.7242677573, "stress_GPa": [[-0.8935, -0.0, -0.0], [-0.0, -0.8935, -0.0], [-0.0, -0.0, -0.8935]], "total_site_moment_bohr_magnetons": 0.0, "start_made_by": "relaxation in the learned potential PET-OMat", "start_angstrom": {"symbols": ["Nb", "Rh", "Rh", "Rh", "Rh", "Rh", "Rh", "Rh", "Rh", "Rh", "Rh", "Rh", "Rh", "Rh", "Rh", "Rh", "Rh", "Rh", "Rh", "Rh", "Rh", "Rh", "Rh", "Rh", "Rh", "Rh", "Rh", "Rh", "Rh", "Rh", "Rh", "Rh", "Rh", "Rh", "Rh", "Rh", "Rh", "Rh", "Rh", "Rh", "Rh", "Rh", "Rh", "Rh", "Rh", "Rh", "Rh", "Rh", "Rh", "Rh", "Rh", "Rh", "Rh", "Rh", "Rh", "Rh", "Rh", "Rh", "Rh", "Rh", "Rh", "Rh", "Rh", "Rh", "Rh", "Rh", "Rh", "Rh", "Rh", "Rh", "Rh", "Rh", "Rh", "Rh", "Rh", "Rh", "Rh", "Rh", "Rh", "Rh", "Rh", "Rh", "Rh", "Rh", "Rh", "Rh", "Rh", "Rh", "Rh", "Rh", "Rh", "Rh", "Rh", "Rh", "Rh", "Rh", "Rh", "Rh", "Rh", "Rh", "Rh", "Rh", "Rh", "Rh", "Rh", "Rh", "Rh", "Rh"], "cell": [[11.3991, 0.0, 0.0], [0.0, 11.3991, 0.0], [0.0, 0.0, 11.3991]], "positions": [[0.001141, 0.002503, 0.005775], [0.001141, 1.908136, 1.911408], [1.906774, 0.002503, 1.911408], [1.906774, 1.908136, 0.005775], [0.001141, 0.002503, 3.804186], [0.001141, 1.902943, 5.705325], [1.901581, 0.002503, 5.705325], [1.902613, 1.903974, 3.806807], [0.001141, 0.002503, 7.606464], [0.001141, 1.908136, 9.499242], [1.906774, 0.002503, 9.499242], [1.902613, 1.903974, 7.603843], [0.001141, 3.800914, 0.005775], [0.001141, 5.702053, 1.906215], [1.902613, 3.803535, 1.907246], [1.901581, 5.702053, 0.005775], [0.001141, 3.825179, 3.828451], [0.001141, 5.702053, 5.705325], [1.907037, 3.801301, 5.705325], [1.907037, 5.702053, 3.804573], [0.001141, 3.825179, 7.582199], [0.001141, 5.702053, 9.504435], [1.902613, 3.803535, 9.503404], [1.907037, 5.702053, 7.606077], [0.001141, 7.603192, 0.005775], [0.001141, 9.49597, 1.911408], [1.902613, 7.600571, 1.907246], [1.906774, 9.49597, 0.005775], [0.001141, 7.578927, 3.828451], [0.001141, 9.501163, 5.705325], [1.907037, 7.602805, 5.705325], [1.902613, 9.500132, 3.806807], [0.001141, 7.578927, 7.582199], [0.001141, 9.49597, 9.499242], [1.902613, 7.600571, 9.503404], [1.902613, 9.500132, 7.603843], [3.799553, 0.002503, 0.005775], [3.802173, 1.903974, 1.907246], [5.700691, 0.002503, 1.906215], [5.700691, 1.902943, 0.005775], [3.823817, 0.002503, 3.828451], [3.799939, 1.908399, 5.705325], [5.700691, 0.002503, 5.705325], [5.700691, 1.908399, 3.804573], [3.823817, 0.002503, 7.582199], [3.802173, 1.903974, 9.503404], [5.700691, 0.002503, 9.504435], [5.700691, 1.908399, 7.606077], [3.823817, 3.825179, 0.005775], [3.799939, 5.702053, 1.911671], [5.700691, 3.801301, 1.911671], [5.700691, 5.702053, 0.005775], [3.799965, 3.801327, 3.804599], [3.80334, 5.702053, 5.705325], [5.700691, 3.804702, 5.705325], [5.700691, 5.702053, 3.807974], [3.799965, 3.801327, 7.606051], [3.799939, 5.702053, 9.49898], [5.700691, 3.801301, 9.49898], [5.700691, 5.702053, 7.602676], [3.823817, 7.578927, 0.005775], [3.802173, 9.500132, 1.907246], [5.700691, 7.602805, 1.911671], [5.700691, 9.501163, 0.005775], [3.799965, 7.602779, 3.804599], [3.799939, 9.495707, 5.705325], [5.700691, 7.599404, 5.705325], [5.700691, 9.495707, 3.804573], [3.799965, 7.602779, 7.606051], [3.802173, 9.500132, 9.503404], [5.700691, 7.602805, 9.49898], [5.700691, 9.495707, 7.606077], [7.60183, 0.002503, 0.005775], [7.59921, 1.903974, 1.907246], [9.494609, 0.002503, 1.911408], [9.494609, 1.908136, 0.005775], [7.577565, 0.002503, 3.828451], [7.601444, 1.908399, 5.705325], [9.499802, 0.002503, 5.705325], [9.49877, 1.903974, 3.806807], [7.577565, 0.002503, 7.582199], [7.59921, 1.903974, 9.503404], [9.494609, 0.002503, 9.499242], [9.49877, 1.903974, 7.603843], [7.577565, 3.825179, 0.005775], [7.601444, 5.702053, 1.911671], [9.49877, 3.803535, 1.907246], [9.499802, 5.702053, 0.005775], [7.601418, 3.801327, 3.804599], [7.598043, 5.702053, 5.705325], [9.494346, 3.801301, 5.705325], [9.494346, 5.702053, 3.804573], [7.601418, 3.801327, 7.606051], [7.601444, 5.702053, 9.49898], [9.49877, 3.803535, 9.503404], [9.494346, 5.702053, 7.606077], [7.577565, 7.578927, 0.005775], [7.59921, 9.500132, 1.907246], [9.49877, 7.600571, 1.907246], [9.494609, 9.49597, 0.005775], [7.601418, 7.602779, 3.804599], [7.601444, 9.495707, 5.705325], [9.494346, 7.602805, 5.705325], [9.49877, 9.500132, 3.806807], [7.601418, 7.602779, 7.606051], [7.59921, 9.500132, 9.503404], [9.49877, 7.600571, 9.503404], [9.49877, 9.500132, 7.603843]]}, "relaxed_by_dft_angstrom": {"symbols": ["Nb", "Rh", "Rh", "Rh", "Rh", "Rh", "Rh", "Rh", "Rh", "Rh", "Rh", "Rh", "Rh", "Rh", "Rh", "Rh", "Rh", "Rh", "Rh", "Rh", "Rh", "Rh", "Rh", "Rh", "Rh", "Rh", "Rh", "Rh", "Rh", "Rh", "Rh", "Rh", "Rh", "Rh", "Rh", "Rh", "Rh", "Rh", "Rh", "Rh", "Rh", "Rh", "Rh", "Rh", "Rh", "Rh", "Rh", "Rh", "Rh", "Rh", "Rh", "Rh", "Rh", "Rh", "Rh", "Rh", "Rh", "Rh", "Rh", "Rh", "Rh", "Rh", "Rh", "Rh", "Rh", "Rh", "Rh", "Rh", "Rh", "Rh", "Rh", "Rh", "Rh", "Rh", "Rh", "Rh", "Rh", "Rh", "Rh", "Rh", "Rh", "Rh", "Rh", "Rh", "Rh", "Rh", "Rh", "Rh", "Rh", "Rh", "Rh", "Rh", "Rh", "Rh", "Rh", "Rh", "Rh", "Rh", "Rh", "Rh", "Rh", "Rh", "Rh", "Rh", "Rh", "Rh", "Rh", "Rh"], "cell": [[11.3991, 0.0, 0.0], [0.0, 11.3991, 0.0], [0.0, 0.0, 11.3991]], "positions": [[0.001141, 0.002503, 0.005775], [0.001141, 1.903464, 1.906736], [1.902102, 0.002503, 1.906736], [1.902102, 1.903464, 0.005775], [0.001141, 0.002503, 3.80101], [0.001141, 1.901029, 5.705325], [1.899668, 0.002503, 5.705325], [1.902025, 1.903386, 3.80469], [0.001141, 0.002503, 7.60964], [0.001141, 1.903464, 9.503914], [1.902102, 0.002503, 9.503914], [1.902025, 1.903386, 7.60596], [0.001141, 3.797738, 0.005775], [0.001141, 5.702053, 1.904301], [1.902025, 3.801418, 1.906658], [1.899668, 5.702053, 0.005775], [0.001141, 3.825692, 3.828964], [0.001141, 5.702053, 5.705325], [1.906251, 3.800846, 5.705325], [1.906251, 5.702053, 3.804118], [0.001141, 3.825692, 7.581686], [0.001141, 5.702053, 9.506349], [1.902025, 3.801418, 9.503992], [1.906251, 5.702053, 7.606532], [0.001141, 7.606368, 0.005775], [0.001141, 9.500642, 1.906736], [1.902025, 7.602688, 1.906658], [1.902102, 9.500642, 0.005775], [0.001141, 7.578414, 3.828964], [0.001141, 9.503077, 5.705325], [1.906251, 7.60326, 5.705325], [1.902025, 9.50072, 3.80469], [0.001141, 7.578414, 7.581686], [0.001141, 9.500642, 9.503914], [1.902025, 7.602688, 9.503992], [1.902025, 9.50072, 7.60596], [3.796376, 0.002503, 0.005775], [3.800057, 1.903386, 1.906658], [5.700691, 0.002503, 1.904301], [5.700691, 1.901029, 0.005775], [3.82433, 0.002503, 3.828964], [3.799484, 1.907613, 5.705325], [5.700691, 0.002503, 5.705325], [5.700691, 1.907613, 3.804118], [3.82433, 0.002503, 7.581686], [3.800057, 1.903386, 9.503992], [5.700691, 0.002503, 9.506349], [5.700691, 1.907613, 7.606532], [3.82433, 3.825692, 0.005775], [3.799484, 5.702053, 1.910885], [5.700691, 3.800846, 1.910885], [5.700691, 5.702053, 0.005775], [3.799255, 3.800616, 3.803888], [3.803536, 5.702053, 5.705325], [5.700691, 3.804898, 5.705325], [5.700691, 5.702053, 3.80817], [3.799255, 3.800616, 7.606762], [3.799484, 5.702053, 9.499765], [5.700691, 3.800846, 9.499765], [5.700691, 5.702053, 7.60248], [3.82433, 7.578414, 0.005775], [3.800057, 9.50072, 1.906658], [5.700691, 7.60326, 1.910885], [5.700691, 9.503077, 0.005775], [3.799255, 7.60349, 3.803888], [3.799484, 9.496493, 5.705325], [5.700691, 7.599208, 5.705325], [5.700691, 9.496493, 3.804118], [3.799255, 7.60349, 7.606762], [3.800057, 9.50072, 9.503992], [5.700691, 7.60326, 9.499765], [5.700691, 9.496493, 7.606532], [7.605006, 0.002503, 0.005775], [7.601326, 1.903386, 1.906658], [9.49928, 0.002503, 1.906736], [9.49928, 1.903464, 0.005775], [7.577053, 0.002503, 3.828964], [7.601898, 1.907613, 5.705325], [9.501715, 0.002503, 5.705325], [9.499358, 1.903386, 3.80469], [7.577053, 0.002503, 7.581686], [7.601326, 1.903386, 9.503992], [9.49928, 0.002503, 9.503914], [9.499358, 1.903386, 7.60596], [7.577053, 3.825692, 0.005775], [7.601898, 5.702053, 1.910885], [9.499358, 3.801418, 1.906658], [9.501715, 5.702053, 0.005775], [7.602128, 3.800616, 3.803888], [7.597847, 5.702053, 5.705325], [9.495131, 3.800846, 5.705325], [9.495131, 5.702053, 3.804118], [7.602128, 3.800616, 7.606762], [7.601898, 5.702053, 9.499765], [9.499358, 3.801418, 9.503992], [9.495131, 5.702053, 7.606532], [7.577053, 7.578414, 0.005775], [7.601326, 9.50072, 1.906658], [9.499358, 7.602688, 1.906658], [9.49928, 9.500642, 0.005775], [7.602128, 7.60349, 3.803888], [7.601898, 9.496493, 5.705325], [9.495131, 7.60326, 5.705325], [9.499358, 9.50072, 3.80469], [7.602128, 7.60349, 7.606762], [7.601326, 9.50072, 9.503992], [9.499358, 7.602688, 9.503992], [9.499358, 9.50072, 7.60596]]}}, {"cell": "clean Σ5(210) tilt boundary", "k_mesh": [4, 4, 2], "energy_eV": -564531.9694971903, "stress_GPa": [[2.7026, -0.0021, 0.0071], [-0.0021, 3.1722, 0.1587], [0.0071, 0.1587, -0.5658]], "total_site_moment_bohr_magnetons": 0.0, "start_made_by": "relaxation in the learned potential PET-OMat", "start_angstrom": {"symbols": ["Rh", "Rh", "Rh", "Rh", "Rh", "Rh", "Rh", "Rh", "Rh", "Rh", "Rh", "Rh", "Rh", "Rh", "Rh", "Rh", "Rh", "Rh", "Rh", "Rh", "Rh", "Rh", "Rh", "Rh", "Rh", "Rh", "Rh", "Rh", "Rh", "Rh", "Rh", "Rh", "Rh", "Rh", "Rh", "Rh", "Rh", "Rh", "Rh", "Rh", "Rh", "Rh", "Rh", "Rh", "Rh", "Rh", "Rh", "Rh", "Rh", "Rh", "Rh", "Rh", "Rh", "Rh", "Rh", "Rh", "Rh", "Rh", "Rh", "Rh", "Rh", "Rh", "Rh", "Rh", "Rh", "Rh", "Rh", "Rh", "Rh", "Rh", "Rh", "Rh", "Rh", "Rh", "Rh", "Rh", "Rh", "Rh", "Rh", "Rh", "Rh", "Rh", "Rh", "Rh", "Rh", "Rh", "Rh", "Rh"], "cell": [[7.5994, 0.0, 0.0], [0.0, 8.496387, -0.0], [1.89985, 0.849639, 19.427952]], "positions": [[7.596911, 0.836506, 15.005157], [1.896369, 2.531126, 16.192965], [7.596736, 4.255372, 16.850908], [7.596202, 1.684321, 17.705224], [1.896916, 3.423591, 18.623136], [9.496201, 0.852896, 19.439225], [1.896686, 1.680757, 0.827361], [3.796801, 3.420027, 1.745274], [3.796267, 0.848975, 2.59959], [1.897233, 2.573221, 3.257532], [1.896242, 8.516035, 4.44534], [1.897138, 2.530826, 13.818688], [3.796963, 4.25387, 13.189652], [7.596602, 1.695828, 12.287103], [1.897002, 3.428411, 11.379844], [1.896753, 0.853775, 10.612865], [7.596351, 2.552174, 9.725249], [1.896849, 4.250572, 8.837632], [1.896601, 1.675936, 8.070653], [3.7964, 3.408519, 7.163394], [7.59604, 0.850477, 6.260846], [1.896464, 2.573521, 5.631809], [1.897361, 5.0847, 15.005157], [3.796219, 6.77932, 16.192965], [1.897186, 8.503566, 16.850908], [1.896652, 5.932514, 17.705224], [3.796766, 7.671784, 18.623136], [3.796651, 5.10109, 19.439225], [3.796536, 5.928951, 0.827361], [5.696651, 7.668221, 1.745274], [5.696117, 5.097169, 2.59959], [3.797083, 6.821415, 3.257532], [3.796092, 4.267841, 4.44534], [3.796988, 6.77902, 13.818688], [5.696813, 8.502064, 13.189652], [1.897052, 5.944022, 12.287103], [3.796852, 7.676605, 11.379844], [3.796603, 5.101969, 10.612865], [1.896801, 6.800368, 9.725249], [3.796699, 8.498766, 8.837632], [3.796451, 5.92413, 8.070653], [5.69625, 7.656713, 7.163394], [1.89649, 5.098671, 6.260846], [3.796314, 6.821715, 5.631809], [3.797211, 0.836506, 15.005157], [5.696069, 2.531126, 16.192965], [3.797036, 4.255372, 16.850908], [3.796502, 1.684321, 17.705224], [5.696616, 3.423591, 18.623136], [5.696501, 0.852896, 19.439225], [5.696386, 1.680757, 0.827361], [7.596501, 3.420027, 1.745274], [7.595967, 0.848975, 2.59959], [5.696933, 2.573221, 3.257532], [5.695942, 8.516035, 4.44534], [5.696838, 2.530826, 13.818688], [7.596663, 4.25387, 13.189652], [3.796902, 1.695828, 12.287103], [5.696702, 3.428411, 11.379844], [5.696453, 0.853775, 10.612865], [3.796651, 2.552174, 9.725249], [5.696549, 4.250572, 8.837632], [5.696301, 1.675936, 8.070653], [7.5961, 3.408519, 7.163394], [3.79634, 0.850477, 6.260846], [5.696164, 2.573521, 5.631809], [5.697061, 5.0847, 15.005157], [7.595919, 6.77932, 16.192965], [5.696886, 8.503566, 16.850908], [5.696352, 5.932514, 17.705224], [7.596466, 7.671784, 18.623136], [7.596351, 5.10109, 19.439225], [7.596236, 5.928951, 0.827361], [1.896951, 7.668221, 1.745274], [1.896417, 5.097169, 2.59959], [7.596783, 6.821415, 3.257532], [7.595792, 4.267841, 4.44534], [7.596688, 6.77902, 13.818688], [1.897113, 8.502064, 13.189652], [5.696752, 5.944022, 12.287103], [7.596552, 7.676605, 11.379844], [7.596303, 5.101969, 10.612865], [5.696501, 6.800368, 9.725249], [7.596399, 8.498766, 8.837632], [7.596151, 5.92413, 8.070653], [1.89655, 7.656713, 7.163394], [5.69619, 5.098671, 6.260846], [7.596014, 6.821715, 5.631809]]}, "relaxed_by_dft_angstrom": {"symbols": ["Rh", "Rh", "Rh", "Rh", "Rh", "Rh", "Rh", "Rh", "Rh", "Rh", "Rh", "Rh", "Rh", "Rh", "Rh", "Rh", "Rh", "Rh", "Rh", "Rh", "Rh", "Rh", "Rh", "Rh", "Rh", "Rh", "Rh", "Rh", "Rh", "Rh", "Rh", "Rh", "Rh", "Rh", "Rh", "Rh", "Rh", "Rh", "Rh", "Rh", "Rh", "Rh", "Rh", "Rh", "Rh", "Rh", "Rh", "Rh", "Rh", "Rh", "Rh", "Rh", "Rh", "Rh", "Rh", "Rh", "Rh", "Rh", "Rh", "Rh", "Rh", "Rh", "Rh", "Rh", "Rh", "Rh", "Rh", "Rh", "Rh", "Rh", "Rh", "Rh", "Rh", "Rh", "Rh", "Rh", "Rh", "Rh", "Rh", "Rh", "Rh", "Rh", "Rh", "Rh", "Rh", "Rh", "Rh", "Rh"], "cell": [[7.5994, 0.0, 0.0], [0.0, 8.496387, 0.0], [1.89985, 0.849639, 19.427952]], "positions": [[7.595962, 0.841296, 15.005958], [1.896758, 2.525566, 16.189626], [7.596158, 4.248913, 16.848943], [7.596286, 1.689015, 17.716174], [1.896842, 3.413995, 18.619415], [9.496201, 0.852897, 19.439225], [1.896761, 1.690352, 0.831082], [3.796716, 3.415333, 1.734323], [3.796845, 0.855435, 2.601555], [1.896845, 2.578782, 3.260871], [1.89719, 8.511245, 4.444539], [1.896626, 2.529513, 13.820144], [3.796508, 4.249525, 13.188499], [7.596105, 1.703137, 12.272318], [1.896562, 3.425291, 11.381947], [1.896592, 0.853884, 10.609467], [7.596351, 2.552174, 9.725249], [1.89701, 4.250464, 8.84103], [1.89704, 1.679057, 8.068551], [3.796898, 3.40121, 7.178179], [7.596494, 0.854823, 6.261998], [1.896976, 2.574835, 5.630353], [1.896412, 5.08949, 15.005958], [3.796608, 6.773759, 16.189626], [1.896608, 8.497106, 16.848943], [1.896736, 5.937208, 17.716174], [3.796692, 7.662189, 18.619415], [3.796651, 5.10109, 19.439225], [3.796611, 5.938546, 0.831082], [5.696566, 7.663527, 1.734323], [5.696695, 5.103628, 2.601555], [3.796695, 6.826975, 3.260871], [3.79704, 4.263051, 4.444539], [3.796476, 6.777706, 13.820144], [5.696358, 8.497718, 13.188499], [1.896555, 5.951331, 12.272318], [3.796412, 7.673484, 11.381947], [3.796442, 5.102077, 10.609467], [1.896801, 6.800367, 9.725249], [3.79686, 8.498657, 8.84103], [3.79689, 5.92725, 8.068551], [5.696748, 7.649404, 7.178179], [1.896944, 5.103017, 6.261998], [3.796826, 6.823028, 5.630353], [3.796262, 0.841296, 15.005958], [5.696458, 2.525566, 16.189626], [3.796458, 4.248913, 16.848943], [3.796586, 1.689015, 17.716174], [5.696542, 3.413995, 18.619415], [5.696501, 0.852897, 19.439225], [5.696461, 1.690352, 0.831082], [7.596416, 3.415333, 1.734323], [7.596545, 0.855435, 2.601555], [5.696545, 2.578782, 3.260871], [5.69689, 8.511245, 4.444539], [5.696326, 2.529513, 13.820144], [7.596208, 4.249525, 13.188499], [3.796405, 1.703137, 12.272318], [5.696262, 3.425291, 11.381947], [5.696292, 0.853884, 10.609467], [3.796651, 2.552174, 9.725249], [5.69671, 4.250464, 8.84103], [5.69674, 1.679057, 8.068551], [7.596598, 3.40121, 7.178179], [3.796794, 0.854823, 6.261998], [5.696676, 2.574835, 5.630353], [5.696112, 5.08949, 15.005958], [7.596308, 6.773759, 16.189626], [5.696308, 8.497106, 16.848943], [5.696436, 5.937208, 17.716174], [7.596392, 7.662189, 18.619415], [7.596351, 5.10109, 19.439225], [7.596311, 5.938546, 0.831082], [1.896866, 7.663527, 1.734323], [1.896995, 5.103628, 2.601555], [7.596395, 6.826975, 3.260871], [7.59674, 4.263051, 4.444539], [7.596176, 6.777706, 13.820144], [1.896658, 8.497718, 13.188499], [5.696255, 5.951331, 12.272318], [7.596112, 7.673484, 11.381947], [7.596142, 5.102077, 10.609467], [5.696501, 6.800367, 9.725249], [7.59656, 8.498657, 8.84103], [7.59659, 5.92725, 8.068551], [1.897048, 7.649404, 7.178179], [5.696644, 5.103017, 6.261998], [7.596526, 6.823028, 5.630353]]}}, {"cell": "Σ5(210) tilt boundary with one Nb", "site": "in place of one Rh, 0.2 Å from site 3, 11 neighbours at 2.61–2.85 Å and the next at 3.48", "energy_from_the_grain_eV": -0.167, "k_mesh": [4, 4, 2], "energy_eV": -562682.539176235, "stress_GPa": [[1.994, -0.0035, 0.0036], [-0.0035, 2.4408, 0.0879], [0.0036, 0.0879, -0.9189]], "total_site_moment_bohr_magnetons": 0.0, "start_made_by": "relaxation in the learned potential PET-OMat", "start_angstrom": {"symbols": ["Rh", "Rh", "Rh", "Rh", "Rh", "Rh", "Rh", "Rh", "Rh", "Rh", "Rh", "Rh", "Rh", "Rh", "Rh", "Rh", "Rh", "Rh", "Rh", "Rh", "Rh", "Rh", "Rh", "Rh", "Rh", "Rh", "Rh", "Rh", "Rh", "Rh", "Rh", "Rh", "Rh", "Rh", "Rh", "Rh", "Rh", "Rh", "Rh", "Rh", "Rh", "Rh", "Rh", "Rh", "Rh", "Rh", "Rh", "Rh", "Rh", "Rh", "Rh", "Rh", "Rh", "Rh", "Rh", "Rh", "Nb", "Rh", "Rh", "Rh", "Rh", "Rh", "Rh", "Rh", "Rh", "Rh", "Rh", "Rh", "Rh", "Rh", "Rh", "Rh", "Rh", "Rh", "Rh", "Rh", "Rh", "Rh", "Rh", "Rh", "Rh", "Rh", "Rh", "Rh", "Rh", "Rh", "Rh", "Rh"], "cell": [[7.5994, 0.0, 0.0], [0.0, 8.496387, 0.0], [1.89985, 0.849639, 19.427952]], "positions": [[7.595526, 0.93229, 15.024384], [1.899128, 2.572718, 16.197545], [7.596739, 4.295342, 16.808663], [7.597946, 1.734509, 17.728502], [1.89298, 3.460678, 18.6281], [9.497183, 0.899041, 19.449402], [1.898345, 1.735167, 0.837888], [3.798707, 3.457341, 1.740895], [3.797641, 0.896342, 2.609695], [1.898, 2.626446, 3.262732], [1.896951, 8.517705, 4.441479], [1.941543, 2.478715, 13.821921], [3.794944, 4.221806, 13.175177], [7.595214, 1.671099, 12.277162], [1.891846, 3.390016, 11.387219], [1.887048, 0.81125, 10.608869], [7.594944, 2.517856, 9.732185], [1.892151, 4.219749, 8.84841], [1.896848, 1.648562, 8.073333], [3.79611, 3.375135, 7.174459], [7.595579, 0.829868, 6.272007], [1.894219, 2.5404, 5.630018], [1.946523, 5.093445, 14.996396], [3.797627, 6.842191, 16.205168], [1.892992, 8.541237, 16.868018], [1.894427, 5.980773, 17.721719], [3.798095, 7.706203, 18.639105], [3.798085, 5.14681, 19.44539], [3.797698, 5.981182, 0.84071], [5.698326, 7.70493, 1.741562], [5.698808, 5.143598, 2.609357], [3.799046, 6.872937, 3.262967], [3.796817, 4.269333, 4.439073], [3.795526, 6.744804, 13.819433], [5.691938, 8.470037, 13.190429], [1.886361, 5.910347, 12.280034], [3.794815, 7.661558, 11.377862], [3.795409, 5.068824, 10.609206], [1.891922, 6.760164, 9.726887], [3.795835, 8.46174, 8.838101], [3.795764, 5.893567, 8.075618], [5.694119, 7.620081, 7.176625], [1.898821, 5.076448, 6.263428], [3.79546, 6.78765, 5.629667], [3.794651, 0.795518, 15.040068], [5.696659, 2.571915, 16.197499], [3.797989, 4.291365, 16.87883], [3.79792, 1.728537, 17.724924], [5.703143, 3.460813, 18.627923], [5.698421, 0.899211, 19.449287], [5.697617, 1.735698, 0.839442], [7.597455, 3.457666, 1.740934], [7.59849, 0.896884, 2.608904], [5.697922, 2.625726, 3.263397], [5.696477, 8.5175, 4.440168], [5.649122, 2.479131, 13.822361], [7.594811, 4.211376, 13.372452], [3.795712, 1.669922, 12.236237], [5.698574, 3.389549, 11.387285], [5.70343, 0.811039, 10.608584], [3.795258, 2.510209, 9.70201], [5.699343, 4.219975, 8.848091], [5.694581, 1.648568, 8.073378], [7.595955, 3.373866, 7.183192], [3.795696, 0.829594, 6.262452], [5.69708, 2.540298, 5.630612], [5.644863, 5.093467, 14.993743], [7.597787, 6.836721, 16.186121], [5.702362, 8.540858, 16.868365], [5.701365, 5.981264, 17.722318], [7.59755, 7.705797, 18.630312], [7.59785, 5.147497, 19.442089], [7.59779, 5.980262, 0.840133], [1.898063, 7.707598, 1.747054], [1.897707, 5.144159, 2.610444], [7.596625, 6.876848, 3.264916], [7.596302, 4.266802, 4.443412], [7.595076, 6.780498, 13.827286], [1.899292, 8.470236, 13.190653], [5.705298, 5.909777, 12.280389], [7.594461, 7.612877, 11.381909], [7.594942, 5.053584, 10.642869], [5.698645, 6.760034, 9.726839], [7.595347, 8.460769, 8.84054], [7.595362, 5.90253, 8.052191], [1.898251, 7.619782, 7.177269], [5.69267, 5.07648, 6.263199], [7.595481, 6.785339, 5.630143]]}, "relaxed_by_dft_angstrom": {"symbols": ["Rh", "Rh", "Rh", "Rh", "Rh", "Rh", "Rh", "Rh", "Rh", "Rh", "Rh", "Rh", "Rh", "Rh", "Rh", "Rh", "Rh", "Rh", "Rh", "Rh", "Rh", "Rh", "Rh", "Rh", "Rh", "Rh", "Rh", "Rh", "Rh", "Rh", "Rh", "Rh", "Rh", "Rh", "Rh", "Rh", "Rh", "Rh", "Rh", "Rh", "Rh", "Rh", "Rh", "Rh", "Rh", "Rh", "Rh", "Rh", "Rh", "Rh", "Rh", "Rh", "Rh", "Rh", "Rh", "Rh", "Nb", "Rh", "Rh", "Rh", "Rh", "Rh", "Rh", "Rh", "Rh", "Rh", "Rh", "Rh", "Rh", "Rh", "Rh", "Rh", "Rh", "Rh", "Rh", "Rh", "Rh", "Rh", "Rh", "Rh", "Rh", "Rh", "Rh", "Rh", "Rh", "Rh", "Rh", "Rh"], "cell": [[7.5994, 0.0, 0.0], [0.0, 8.496387, 0.0], [1.89985, 0.849639, 19.427952]], "positions": [[7.596359, 0.937349, 15.0141], [1.900357, 2.569941, 16.202085], [7.596538, 4.30105, 16.822669], [7.596649, 1.738802, 17.7277], [1.895135, 3.466644, 18.628258], [9.495419, 0.9013, 19.45011], [1.897526, 1.737208, 0.83843], [3.796765, 3.462982, 1.741307], [3.796635, 0.900421, 2.609733], [1.896614, 2.632849, 3.263144], [1.898821, 8.518754, 4.442102], [1.934622, 2.483964, 13.823853], [3.796068, 4.221816, 13.169225], [7.595646, 1.669979, 12.278775], [1.892819, 3.387238, 11.385376], [1.887247, 0.808623, 10.613437], [7.595781, 2.514899, 9.735738], [1.892842, 4.214065, 8.849806], [1.895921, 1.643016, 8.075099], [3.796266, 3.3747, 7.170633], [7.595745, 0.82455, 6.270723], [1.894298, 2.534708, 5.629599], [1.936466, 5.082363, 14.985603], [3.797587, 6.851829, 16.203422], [1.886284, 8.542815, 16.867037], [1.895637, 5.984884, 17.71831], [3.797698, 7.710704, 18.638528], [3.79783, 5.149819, 19.441873], [3.79633, 5.986064, 0.841466], [5.697564, 7.71201, 1.745555], [5.698142, 5.147685, 2.607152], [3.797689, 6.876961, 3.263213], [3.797182, 4.271958, 4.43718], [3.795635, 6.74082, 13.823673], [5.688201, 8.46864, 13.193147], [1.887779, 5.903764, 12.291675], [3.795907, 7.663421, 11.380896], [3.795754, 5.065764, 10.611733], [1.892459, 6.75547, 9.729806], [3.796257, 8.455299, 8.837865], [3.79616, 5.887267, 8.082722], [5.694871, 7.618082, 7.175354], [1.898098, 5.072324, 6.263936], [3.795615, 6.781555, 5.630478], [3.796267, 0.802906, 15.056151], [5.694181, 2.570344, 16.201811], [3.797348, 4.295943, 16.864861], [3.797211, 1.728308, 17.72229], [5.699447, 3.466468, 18.6282], [5.698467, 0.901927, 19.45066], [5.696877, 1.7411, 0.837482], [7.597522, 3.464006, 1.73944], [7.597835, 0.903535, 2.608172], [5.698086, 2.634557, 3.2626], [5.695292, 8.519495, 4.437819], [5.657076, 2.483403, 13.823845], [7.595526, 4.214822, 13.342235], [3.795839, 1.667411, 12.244656], [5.698859, 3.387385, 11.385375], [5.704421, 0.808646, 10.613278], [3.796104, 2.503063, 9.697566], [5.699675, 4.214366, 8.849357], [5.696601, 1.642882, 8.075255], [7.595928, 3.371235, 7.183562], [3.796552, 0.825518, 6.259413], [5.698254, 2.534108, 5.629668], [5.656079, 5.081986, 14.984568], [7.597038, 6.843131, 16.186451], [5.708094, 8.542598, 16.86672], [5.698665, 5.985136, 17.718418], [7.596521, 7.709219, 18.630974], [7.596275, 5.152353, 19.441009], [7.597711, 5.984474, 0.83933], [1.897047, 7.712603, 1.747429], [1.896527, 5.148405, 2.611635], [7.596737, 6.885407, 3.264319], [7.596499, 4.26983, 4.439202], [7.595275, 6.7764, 13.829294], [1.903727, 8.468735, 13.193377], [5.70379, 5.90406, 12.291162], [7.595587, 7.6039, 11.384601], [7.595667, 5.046526, 10.645215], [5.69944, 6.755428, 9.729643], [7.595862, 8.454854, 8.841644], [7.59587, 5.898027, 8.049539], [1.897617, 7.618161, 7.176405], [5.694454, 5.072487, 6.263494], [7.596331, 6.777922, 5.626379]]}}, {"cell": "Σ5(210) tilt boundary with one Nb", "site": "in place of one Rh, 0.1 Å from site 4, 12 neighbours at 2.58–2.80 Å and the next at 3.64", "energy_from_the_grain_eV": -0.153, "k_mesh": [4, 4, 2], "energy_eV": -562682.5229450549, "stress_GPa": [[1.9524, -0.0006, 0.0016], [-0.0006, 2.2665, 0.0034], [0.0016, 0.0034, -1.1218]], "total_site_moment_bohr_magnetons": 0.0, "start_made_by": "relaxation in the learned potential PET-OMat", "start_angstrom": {"symbols": ["Rh", "Rh", "Rh", "Rh", "Rh", "Rh", "Rh", "Rh", "Rh", "Rh", "Rh", "Rh", "Rh", "Rh", "Rh", "Rh", "Rh", "Rh", "Rh", "Rh", "Rh", "Rh", "Rh", "Rh", "Rh", "Rh", "Rh", "Rh", "Rh", "Rh", "Rh", "Rh", "Rh", "Rh", "Rh", "Rh", "Rh", "Rh", "Rh", "Rh", "Rh", "Rh", "Rh", "Rh", "Rh", "Rh", "Rh", "Rh", "Rh", "Rh", "Rh", "Rh", "Rh", "Rh", "Rh", "Rh", "Rh", "Rh", "Rh", "Rh", "Rh", "Rh", "Rh", "Rh", "Rh", "Rh", "Rh", "Rh", "Rh", "Rh", "Rh", "Rh", "Rh", "Nb", "Rh", "Rh", "Rh", "Rh", "Rh", "Rh", "Rh", "Rh", "Rh", "Rh", "Rh", "Rh", "Rh", "Rh"], "cell": [[7.5994, 0.0, 0.0], [0.0, 8.496387, 0.0], [1.89985, 0.849639, 19.427952]], "positions": [[7.595544, 0.847425, 15.002681], [1.900817, 2.524067, 16.1921], [7.597681, 4.249454, 16.832521], [7.597693, 1.701975, 17.698399], [1.903706, 3.417139, 18.620617], [9.490077, 0.85311, 19.42682], [1.897746, 1.672361, 0.832849], [3.78057, 3.403691, 1.736201], [3.820821, 0.840503, 2.609222], [1.897782, 2.504153, 3.279346], [1.89691, 8.530631, 4.483987], [1.895359, 2.534755, 13.822988], [3.795665, 4.251118, 13.191412], [7.595777, 1.707498, 12.27816], [1.894607, 3.430862, 11.387323], [1.896238, 0.861206, 10.614879], [7.595142, 2.559881, 9.733855], [1.895845, 4.259573, 8.848661], [1.895797, 1.690403, 8.074673], [3.800302, 3.412592, 7.188993], [7.595028, 0.868834, 6.278271], [1.895829, 2.607988, 5.644875], [1.894062, 5.089454, 15.003772], [3.798308, 6.786395, 16.173043], [1.896439, 8.495568, 16.839858], [1.897391, 5.941097, 17.710438], [3.797864, 7.66247, 18.627684], [3.798349, 5.128827, 19.43087], [3.791925, 5.937654, 0.832433], [5.697411, 7.660615, 1.727758], [5.698253, 5.089349, 2.544137], [3.852287, 6.797112, 3.285691], [3.800669, 4.257074, 4.452357], [3.79498, 6.772198, 13.817218], [5.694692, 8.501556, 13.195634], [1.893691, 5.95488, 12.275677], [3.794794, 7.6792, 11.393554], [3.794781, 5.108406, 10.616052], [1.895814, 6.807292, 9.736582], [3.796503, 8.509438, 8.852544], [3.797361, 5.936038, 8.080984], [5.695956, 7.661734, 7.190253], [1.895968, 5.116709, 6.268834], [3.788147, 6.84229, 5.65563], [3.795876, 0.848268, 15.012552], [5.695215, 2.524342, 16.192151], [3.798005, 4.257108, 16.847551], [3.797959, 1.684013, 17.722293], [5.692579, 3.417145, 18.620948], [5.705853, 0.853083, 19.427063], [5.69766, 1.69345, 0.845234], [7.615485, 3.403515, 1.735322], [7.575398, 0.840422, 2.61007], [5.698029, 2.63835, 3.271908], [5.696714, 8.527546, 4.466748], [5.695123, 2.534392, 13.823141], [7.594912, 4.253727, 13.193694], [3.795073, 1.708034, 12.278498], [5.695462, 3.431515, 11.387596], [5.694244, 0.860085, 10.621595], [3.795002, 2.559953, 9.734059], [5.695432, 4.260442, 8.850049], [5.695314, 1.691494, 8.085075], [7.591595, 3.412668, 7.188684], [3.796477, 0.86879, 6.277064], [5.695283, 2.569806, 5.640144], [5.69745, 5.08936, 15.003846], [7.597802, 6.77374, 16.187689], [5.699387, 8.495657, 16.839891], [5.698922, 5.941096, 17.710409], [7.597761, 7.656665, 18.615319], [7.597823, 5.066088, 19.412098], [7.603765, 5.937853, 0.832855], [1.897514, 7.656241, 1.816064], [1.897683, 5.078751, 2.622224], [7.542214, 6.796843, 3.285692], [7.592294, 4.257083, 4.451678], [7.595104, 6.782587, 13.82111], [1.896276, 8.501862, 13.195249], [5.6974, 5.954969, 12.275712], [7.595128, 7.680626, 11.387682], [7.595234, 5.108386, 10.61555], [5.694663, 6.808874, 9.734888], [7.594598, 8.509251, 8.85328], [7.593513, 5.935756, 8.08063], [1.896428, 7.656718, 7.199753], [5.696067, 5.113566, 6.268249], [7.603105, 6.842743, 5.65585]]}, "relaxed_by_dft_angstrom": {"symbols": ["Rh", "Rh", "Rh", "Rh", "Rh", "Rh", "Rh", "Rh", "Rh", "Rh", "Rh", "Rh", "Rh", "Rh", "Rh", "Rh", "Rh", "Rh", "Rh", "Rh", "Rh", "Rh", "Rh", "Rh", "Rh", "Rh", "Rh", "Rh", "Rh", "Rh", "Rh", "Rh", "Rh", "Rh", "Rh", "Rh", "Rh", "Rh", "Rh", "Rh", "Rh", "Rh", "Rh", "Rh", "Rh", "Rh", "Rh", "Rh", "Rh", "Rh", "Rh", "Rh", "Rh", "Rh", "Rh", "Rh", "Rh", "Rh", "Rh", "Rh", "Rh", "Rh", "Rh", "Rh", "Rh", "Rh", "Rh", "Rh", "Rh", "Rh", "Rh", "Rh", "Rh", "Nb", "Rh", "Rh", "Rh", "Rh", "Rh", "Rh", "Rh", "Rh", "Rh", "Rh", "Rh", "Rh", "Rh", "Rh"], "cell": [[7.5994, 0.0, 0.0], [0.0, 8.496387, 0.0], [1.89985, 0.849639, 19.427952]], "positions": [[7.596231, 0.846931, 14.998474], [1.901447, 2.52438, 16.195547], [7.596649, 4.248812, 16.82842], [7.596828, 1.701466, 17.694695], [1.908349, 3.419232, 18.62282], [9.489951, 0.852927, 19.434513], [1.897418, 1.667323, 0.836247], [3.778024, 3.409522, 1.739136], [3.820539, 0.83601, 2.605469], [1.897325, 2.506976, 3.278952], [1.897003, 8.524508, 4.493473], [1.895511, 2.533695, 13.824645], [3.795446, 4.249128, 13.192781], [7.596263, 1.706395, 12.278919], [1.895981, 3.429822, 11.387039], [1.896573, 0.859438, 10.615746], [7.596294, 2.559471, 9.732435], [1.896328, 4.25797, 8.847728], [1.8966, 1.687694, 8.076108], [3.79841, 3.413641, 7.182174], [7.594637, 0.867435, 6.276148], [1.896362, 2.601307, 5.643142], [1.891645, 5.086272, 15.004953], [3.796929, 6.791063, 16.171794], [1.89564, 8.495086, 16.846358], [1.897239, 5.942834, 17.709271], [3.797467, 7.669345, 18.639081], [3.797264, 5.129886, 19.433447], [3.789298, 5.939907, 0.830379], [5.697251, 7.665649, 1.723281], [5.697093, 5.093919, 2.547334], [3.848964, 6.800652, 3.282669], [3.801642, 4.255835, 4.44991], [3.795179, 6.769449, 13.817343], [5.69332, 8.500802, 13.195097], [1.893643, 5.952921, 12.2778], [3.796501, 7.678625, 11.393186], [3.795986, 5.107578, 10.617906], [1.896816, 6.807769, 9.734593], [3.797061, 8.507483, 8.849915], [3.799118, 5.932888, 8.082011], [5.696103, 7.662497, 7.181612], [1.896443, 5.11652, 6.268345], [3.784394, 6.838402, 5.656105], [3.795967, 0.852323, 15.016777], [5.693451, 2.524442, 16.195308], [3.797224, 4.257868, 16.849793], [3.797356, 1.681943, 17.726739], [5.686203, 3.419483, 18.62279], [5.703893, 0.852819, 19.434713], [5.696975, 1.698323, 0.841121], [7.616174, 3.409324, 1.738932], [7.573598, 0.835472, 2.604592], [5.697248, 2.640641, 3.270265], [5.697157, 8.526607, 4.452114], [5.695467, 2.5334, 13.825044], [7.595973, 4.253667, 13.192868], [3.794945, 1.706877, 12.280337], [5.695774, 3.429373, 11.387792], [5.695049, 0.859835, 10.620949], [3.795565, 2.560059, 9.732348], [5.696015, 4.258669, 8.847339], [5.695915, 1.68893, 8.082292], [7.593845, 3.413879, 7.181699], [3.798077, 0.867015, 6.275649], [5.69621, 2.572239, 5.640165], [5.700973, 5.086982, 15.004035], [7.597444, 6.777037, 16.190591], [5.698594, 8.494966, 16.846366], [5.696961, 5.943089, 17.708928], [7.596877, 7.655012, 18.618503], [7.596805, 5.062792, 19.412702], [7.604846, 5.940198, 0.830415], [1.897466, 7.664417, 1.827868], [1.897248, 5.085738, 2.615848], [7.545493, 6.799764, 3.282722], [7.591908, 4.255708, 4.45024], [7.595794, 6.782603, 13.822545], [1.898606, 8.500245, 13.195823], [5.698051, 5.952562, 12.279149], [7.595168, 7.680354, 11.387646], [7.595441, 5.107558, 10.615131], [5.695315, 6.809826, 9.734004], [7.595016, 8.507451, 8.85105], [7.593142, 5.9322, 8.081484], [1.896666, 7.662354, 7.190278], [5.696384, 5.114108, 6.268943], [7.60796, 6.839821, 5.656097]]}}, {"cell": "Σ5(210) tilt boundary with one Nb", "site": "in place of one Rh, 0.0 Å from site 2, 12 neighbours at 2.74–2.85 Å and the next at 3.80", "energy_from_the_grain_eV": 0.029, "k_mesh": [4, 4, 2], "energy_eV": -562682.3397655524, "stress_GPa": [[2.1597, -0.0031, 0.0072], [-0.0031, 2.5991, 0.108], [0.0072, 0.108, -1.1932]], "total_site_moment_bohr_magnetons": 0.0, "start_made_by": "relaxation in the learned potential PET-OMat", "start_angstrom": {"symbols": ["Rh", "Rh", "Rh", "Rh", "Rh", "Rh", "Rh", "Rh", "Rh", "Rh", "Rh", "Rh", "Rh", "Rh", "Rh", "Rh", "Rh", "Rh", "Rh", "Rh", "Rh", "Rh", "Nb", "Rh", "Rh", "Rh", "Rh", "Rh", "Rh", "Rh", "Rh", "Rh", "Rh", "Rh", "Rh", "Rh", "Rh", "Rh", "Rh", "Rh", "Rh", "Rh", "Rh", "Rh", "Rh", "Rh", "Rh", "Rh", "Rh", "Rh", "Rh", "Rh", "Rh", "Rh", "Rh", "Rh", "Rh", "Rh", "Rh", "Rh", "Rh", "Rh", "Rh", "Rh", "Rh", "Rh", "Rh", "Rh", "Rh", "Rh", "Rh", "Rh", "Rh", "Rh", "Rh", "Rh", "Rh", "Rh", "Rh", "Rh", "Rh", "Rh", "Rh", "Rh", "Rh", "Rh", "Rh", "Rh"], "cell": [[7.5994, 0.0, 0.0], [0.0, 8.496387, 0.0], [1.89985, 0.849639, 19.427952]], "positions": [[7.598259, 0.845653, 15.01461], [1.897756, 2.519578, 16.202372], [7.607215, 4.243957, 16.84483], [7.599602, 1.684248, 17.724955], [1.897718, 3.415585, 18.62261], [9.497546, 0.845031, 19.44626], [1.895515, 1.687501, 0.840531], [3.797994, 3.416428, 1.752217], [3.797639, 0.856221, 2.617414], [1.895346, 2.575612, 3.268768], [1.89723, 8.513819, 4.461523], [1.896085, 2.526705, 13.813971], [3.783233, 4.252908, 13.203825], [7.595453, 1.70656, 12.274636], [1.895461, 3.434989, 11.389446], [1.895615, 0.856073, 10.61436], [7.596094, 2.560133, 9.726943], [1.896031, 4.261719, 8.845523], [1.896053, 1.69226, 8.07741], [3.795161, 3.409778, 7.179681], [7.592864, 0.864897, 6.264783], [1.895764, 2.582121, 5.63625], [1.895519, 5.075376, 15.015448], [3.817516, 6.777787, 16.201906], [1.897344, 8.462979, 16.862399], [1.897599, 5.936577, 17.711028], [3.795817, 7.655973, 18.633572], [3.797161, 5.100328, 19.453206], [3.797843, 5.932319, 0.839543], [5.696952, 7.662863, 1.749514], [5.696374, 5.102566, 2.615905], [3.798453, 6.823792, 3.268361], [3.7951, 4.26589, 4.457575], [3.815869, 6.788636, 13.817238], [5.695844, 8.53216, 13.171902], [1.895962, 5.957589, 12.28991], [3.792841, 7.677001, 11.378698], [3.793682, 5.109535, 10.606871], [1.895657, 6.817106, 9.702668], [3.79738, 8.507783, 8.838667], [3.797409, 5.935723, 8.067691], [5.696156, 7.656825, 7.180414], [1.895644, 5.111434, 6.265735], [3.795881, 6.832212, 5.634495], [3.792781, 0.844935, 15.014399], [5.697262, 2.531909, 16.198488], [3.787193, 4.244503, 16.845921], [3.795714, 1.684474, 17.725657], [5.697555, 3.393996, 18.657601], [5.697747, 0.848072, 19.460377], [5.700032, 1.687522, 0.839844], [7.597914, 3.416067, 1.741776], [7.598352, 0.856569, 2.600058], [5.700668, 2.575023, 3.267804], [5.69597, 8.514362, 4.45309], [5.695264, 2.548238, 13.822488], [7.607715, 4.252718, 13.205577], [3.796258, 1.706438, 12.274138], [5.695158, 3.415202, 11.352984], [5.695518, 0.856701, 10.602867], [3.794479, 2.560091, 9.727078], [5.695799, 4.260519, 8.835551], [5.695395, 1.687591, 8.067009], [7.597096, 3.409819, 7.179894], [3.79876, 0.864292, 6.264456], [5.695698, 2.586172, 5.633713], [5.693995, 5.106911, 15.011014], [7.577233, 6.777911, 16.201223], [5.697, 8.52286, 16.881259], [5.697843, 5.922482, 17.736499], [7.599467, 7.655559, 18.633102], [7.598384, 5.10036, 19.453455], [7.597287, 5.944665, 0.860049], [1.89913, 7.662405, 1.750283], [1.899915, 5.102959, 2.615327], [7.597078, 6.822676, 3.270438], [7.59789, 4.264202, 4.45446], [7.574841, 6.788868, 13.816833], [1.895763, 8.468494, 13.189055], [5.69561, 5.945218, 12.263798], [7.597594, 7.676886, 11.378543], [7.596821, 5.109461, 10.60714], [5.695338, 6.803404, 9.728716], [7.594112, 8.507611, 8.838702], [7.593894, 5.93501, 8.068073], [1.896415, 7.661757, 7.177439], [5.696461, 5.112408, 6.261209], [7.595363, 6.835886, 5.63394]]}, "relaxed_by_dft_angstrom": {"symbols": ["Rh", "Rh", "Rh", "Rh", "Rh", "Rh", "Rh", "Rh", "Rh", "Rh", "Rh", "Rh", "Rh", "Rh", "Rh", "Rh", "Rh", "Rh", "Rh", "Rh", "Rh", "Rh", "Nb", "Rh", "Rh", "Rh", "Rh", "Rh", "Rh", "Rh", "Rh", "Rh", "Rh", "Rh", "Rh", "Rh", "Rh", "Rh", "Rh", "Rh", "Rh", "Rh", "Rh", "Rh", "Rh", "Rh", "Rh", "Rh", "Rh", "Rh", "Rh", "Rh", "Rh", "Rh", "Rh", "Rh", "Rh", "Rh", "Rh", "Rh", "Rh", "Rh", "Rh", "Rh", "Rh", "Rh", "Rh", "Rh", "Rh", "Rh", "Rh", "Rh", "Rh", "Rh", "Rh", "Rh", "Rh", "Rh", "Rh", "Rh", "Rh", "Rh", "Rh", "Rh", "Rh", "Rh", "Rh", "Rh"], "cell": [[7.5994, 0.0, 0.0], [0.0, 8.496387, 0.0], [1.89985, 0.849639, 19.427952]], "positions": [[7.600811, 0.839872, 15.012356], [1.897163, 2.519339, 16.199986], [7.60846, 4.241798, 16.841496], [7.599609, 1.684619, 17.721195], [1.897139, 3.419624, 18.62195], [9.497117, 0.845008, 19.448974], [1.891766, 1.685382, 0.839113], [3.797434, 3.417672, 1.748253], [3.796705, 0.857289, 2.618175], [1.895828, 2.577083, 3.268555], [1.898769, 8.516758, 4.461087], [1.89616, 2.523073, 13.817711], [3.783054, 4.251444, 13.208919], [7.594939, 1.70769, 12.278384], [1.89631, 3.437947, 11.391256], [1.895895, 0.855099, 10.613011], [7.600722, 2.559108, 9.728296], [1.896914, 4.260332, 8.844447], [1.896717, 1.691444, 8.076374], [3.794644, 3.411363, 7.179415], [7.591954, 0.865765, 6.263047], [1.896529, 2.581944, 5.636503], [1.896717, 5.070772, 15.012595], [3.819921, 6.782334, 16.205915], [1.897131, 8.460165, 16.860878], [1.896997, 5.929702, 17.692289], [3.793254, 7.658514, 18.634474], [3.795257, 5.099349, 19.452048], [3.797618, 5.931789, 0.835963], [5.696359, 7.662844, 1.749114], [5.695451, 5.102042, 2.617467], [3.797963, 6.824347, 3.268419], [3.794792, 4.265322, 4.456322], [3.820264, 6.796431, 13.816304], [5.695876, 8.533568, 13.171577], [1.896337, 5.951847, 12.310032], [3.791487, 7.678788, 11.377853], [3.792311, 5.1105, 10.609778], [1.89641, 6.814153, 9.704492], [3.798194, 8.506866, 8.837456], [3.797991, 5.935341, 8.067614], [5.696126, 7.658406, 7.178927], [1.895451, 5.111068, 6.262942], [3.795546, 6.83172, 5.634819], [3.791482, 0.840492, 15.012299], [5.697119, 2.530496, 16.198124], [3.785344, 4.24169, 16.842356], [3.794337, 1.684737, 17.721214], [5.697181, 3.397183, 18.656809], [5.696634, 0.849095, 19.457676], [5.702245, 1.685344, 0.838305], [7.596815, 3.414677, 1.742139], [7.597455, 0.855739, 2.602468], [5.699049, 2.574571, 3.267938], [5.694895, 8.51531, 4.45364], [5.695525, 2.546282, 13.825805], [7.608654, 4.25145, 13.208258], [3.796638, 1.707501, 12.278582], [5.695713, 3.416998, 11.353771], [5.695843, 0.860092, 10.604061], [3.791163, 2.559161, 9.72897], [5.695672, 4.259862, 8.838371], [5.695788, 1.687445, 8.069129], [7.597743, 3.411627, 7.180143], [3.800611, 0.86358, 6.263811], [5.695954, 2.588115, 5.634539], [5.696277, 5.121545, 15.010894], [7.574371, 6.782841, 16.205371], [5.697048, 8.523318, 16.880541], [5.697122, 5.916592, 17.734177], [7.600862, 7.659049, 18.634757], [7.598901, 5.099336, 19.452216], [7.5964, 5.940091, 0.858321], [1.898181, 7.662195, 1.749713], [1.899165, 5.102829, 2.614858], [7.596681, 6.820572, 3.272013], [7.598639, 4.264851, 4.452845], [7.571398, 6.796116, 13.815795], [1.896098, 8.464756, 13.186283], [5.695616, 5.938558, 12.268085], [7.600138, 7.67852, 11.377855], [7.599413, 5.110486, 10.609698], [5.695681, 6.803109, 9.732639], [7.593946, 8.506515, 8.837498], [7.594114, 5.933754, 8.069468], [1.896166, 7.663846, 7.174392], [5.697092, 5.112888, 6.260463], [7.596138, 6.838701, 5.634917]]}}, {"cell": "clean Σ9(221) tilt boundary", "k_mesh": [4, 4, 2], "energy_eV": -615856.3910071611, "stress_GPa": [[0.2942, -0.0, -0.0], [-0.0, -0.4854, -0.0], [-0.0, -0.0, -0.7075]], "total_site_moment_bohr_magnetons": 0.0, "start_made_by": "relaxation in the learned potential PET-OMat", "start_angstrom": {"symbols": ["Rh", "Rh", "Rh", "Rh", "Rh", "Rh", "Rh", "Rh", "Rh", "Rh", "Rh", "Rh", "Rh", "Rh", "Rh", "Rh", "Rh", "Rh", "Rh", "Rh", "Rh", "Rh", "Rh", "Rh", "Rh", "Rh", "Rh", "Rh", "Rh", "Rh", "Rh", "Rh", "Rh", "Rh", "Rh", "Rh", "Rh", "Rh", "Rh", "Rh", "Rh", "Rh", "Rh", "Rh", "Rh", "Rh", "Rh", "Rh", "Rh", "Rh", "Rh", "Rh", "Rh", "Rh", "Rh", "Rh", "Rh", "Rh", "Rh", "Rh", "Rh", "Rh", "Rh", "Rh", "Rh", "Rh", "Rh", "Rh", "Rh", "Rh", "Rh", "Rh", "Rh", "Rh", "Rh", "Rh", "Rh", "Rh", "Rh", "Rh", "Rh", "Rh", "Rh", "Rh", "Rh", "Rh", "Rh", "Rh", "Rh", "Rh", "Rh", "Rh", "Rh", "Rh", "Rh", "Rh"], "cell": [[8.060381, -0.0, -0.0], [-0.0, 8.060381, -0.0], [0.0, 0.0, 20.782022]], "positions": [[3.3586, 7.579174, 16.051456], [4.701997, 1.852554, 16.621307], [3.3586, 4.03587, 17.299337], [4.701997, 6.291034, 17.965432], [3.3586, 0.482644, 18.555604], [4.701997, 2.700612, 19.188815], [3.3586, 4.92499, 19.835748], [4.701997, 7.198304, 20.455529], [0.671807, 1.362302, 0.320441], [2.015203, 3.58027, 0.953652], [0.671807, 5.832261, 1.543824], [2.015203, 0.027043, 2.209919], [0.671807, 2.21036, 2.887949], [2.015203, 4.54412, 3.4578], [0.671807, 6.694467, 4.010562], [2.015203, 2.664277, 5.107683], [2.015203, 5.428828, 15.498694], [3.3586, 1.398637, 14.401573], [2.015203, 3.548984, 13.848811], [3.3586, 5.882744, 13.27896], [2.015203, 8.066061, 12.600929], [3.3586, 2.260843, 11.934835], [2.015203, 4.512834, 11.344663], [3.3586, 6.730802, 10.711452], [2.015203, 0.8948, 10.064519], [3.3586, 3.168114, 9.444737], [2.015203, 5.392493, 8.797804], [3.3586, 7.61046, 8.164593], [2.015203, 1.80207, 7.574421], [3.3586, 4.057234, 6.908327], [2.015203, 6.240551, 6.230296], [3.3586, 0.51393, 5.660445], [6.045394, 7.579174, 16.051456], [7.388791, 1.852554, 16.621307], [6.045394, 4.03587, 17.299337], [7.388791, 6.291034, 17.965432], [6.045394, 0.482644, 18.555604], [7.388791, 2.700612, 19.188815], [6.045394, 4.92499, 19.835748], [7.388791, 7.198304, 20.455529], [3.3586, 1.362302, 0.320441], [4.701997, 3.58027, 0.953652], [3.3586, 5.832261, 1.543824], [4.701997, 0.027043, 2.209919], [3.3586, 2.21036, 2.887949], [4.701997, 4.54412, 3.4578], [3.3586, 6.694467, 4.010562], [4.701997, 2.664277, 5.107683], [4.701997, 5.428828, 15.498694], [6.045394, 1.398637, 14.401573], [4.701997, 3.548984, 13.848811], [6.045394, 5.882744, 13.27896], [4.701997, 8.066061, 12.600929], [6.045394, 2.260843, 11.934835], [4.701997, 4.512834, 11.344663], [6.045394, 6.730802, 10.711452], [4.701997, 0.8948, 10.064519], [6.045394, 3.168114, 9.444737], [4.701997, 5.392493, 8.797804], [6.045394, 7.61046, 8.164593], [4.701997, 1.80207, 7.574421], [6.045394, 4.057234, 6.908327], [4.701997, 6.240551, 6.230296], [6.045394, 0.51393, 5.660445], [0.671807, 7.579174, 16.051456], [2.015203, 1.852554, 16.621307], [0.671807, 4.03587, 17.299337], [2.015203, 6.291034, 17.965432], [0.671807, 0.482644, 18.555604], [2.015203, 2.700612, 19.188815], [0.671807, 4.92499, 19.835748], [2.015203, 7.198304, 20.455529], [6.045394, 1.362302, 0.320441], [7.388791, 3.58027, 0.953652], [6.045394, 5.832261, 1.543824], [7.388791, 0.027043, 2.209919], [6.045394, 2.21036, 2.887949], [7.388791, 4.54412, 3.4578], [6.045394, 6.694467, 4.010562], [7.388791, 2.664277, 5.107683], [7.388791, 5.428828, 15.498694], [0.671807, 1.398637, 14.401573], [7.388791, 3.548984, 13.848811], [0.671807, 5.882744, 13.27896], [7.388791, 8.066061, 12.600929], [0.671807, 2.260843, 11.934835], [7.388791, 4.512834, 11.344663], [0.671807, 6.730802, 10.711452], [7.388791, 0.8948, 10.064519], [0.671807, 3.168114, 9.444737], [7.388791, 5.392493, 8.797804], [0.671807, 7.61046, 8.164593], [7.388791, 1.80207, 7.574421], [0.671807, 4.057234, 6.908327], [7.388791, 6.240551, 6.230296], [0.671807, 0.51393, 5.660445]]}, "relaxed_by_dft_angstrom": {"symbols": ["Rh", "Rh", "Rh", "Rh", "Rh", "Rh", "Rh", "Rh", "Rh", "Rh", "Rh", "Rh", "Rh", "Rh", "Rh", "Rh", "Rh", "Rh", "Rh", "Rh", "Rh", "Rh", "Rh", "Rh", "Rh", "Rh", "Rh", "Rh", "Rh", "Rh", "Rh", "Rh", "Rh", "Rh", "Rh", "Rh", "Rh", "Rh", "Rh", "Rh", "Rh", "Rh", "Rh", "Rh", "Rh", "Rh", "Rh", "Rh", "Rh", "Rh", "Rh", "Rh", "Rh", "Rh", "Rh", "Rh", "Rh", "Rh", "Rh", "Rh", "Rh", "Rh", "Rh", "Rh", "Rh", "Rh", "Rh", "Rh", "Rh", "Rh", "Rh", "Rh", "Rh", "Rh", "Rh", "Rh", "Rh", "Rh", "Rh", "Rh", "Rh", "Rh", "Rh", "Rh", "Rh", "Rh", "Rh", "Rh", "Rh", "Rh", "Rh", "Rh", "Rh", "Rh", "Rh", "Rh"], "cell": [[8.060381, 0.0, 0.0], [0.0, 8.060381, 0.0], [0.0, 0.0, 20.782022]], "positions": [[3.3586, 7.581341, 16.048625], [4.701997, 1.863163, 16.630248], [3.3586, 4.046292, 17.308897], [4.701997, 6.29341, 17.966564], [3.3586, 0.483321, 18.555436], [4.701997, 2.701338, 19.191984], [3.3586, 4.923671, 19.841101], [4.701997, 7.199623, 20.450177], [0.671807, 1.361575, 0.317271], [2.015203, 3.579593, 0.95382], [0.671807, 5.829884, 1.542692], [2.015203, 0.016621, 2.200359], [0.671807, 2.199751, 2.879008], [2.015203, 4.541954, 3.460631], [0.671807, 6.699629, 4.013869], [2.015203, 2.669439, 5.104376], [2.015203, 5.423666, 15.495387], [3.3586, 1.393475, 14.40488], [2.015203, 3.551151, 13.851642], [3.3586, 5.893353, 13.270019], [2.015203, 8.076483, 12.59137], [3.3586, 2.26322, 11.933703], [2.015203, 4.513511, 11.344831], [3.3586, 6.731529, 10.708282], [2.015203, 0.893481, 10.059166], [3.3586, 3.169433, 9.45009], [2.015203, 5.391766, 8.800973], [3.3586, 7.609784, 8.164425], [2.015203, 1.799694, 7.575553], [3.3586, 4.046812, 6.917886], [2.015203, 6.229941, 6.239237], [3.3586, 0.511763, 5.657614], [6.045394, 7.581341, 16.048625], [7.388791, 1.863163, 16.630248], [6.045394, 4.046292, 17.308897], [7.388791, 6.29341, 17.966564], [6.045394, 0.483321, 18.555436], [7.388791, 2.701338, 19.191984], [6.045394, 4.923671, 19.841101], [7.388791, 7.199623, 20.450177], [3.3586, 1.361575, 0.317271], [4.701997, 3.579593, 0.95382], [3.3586, 5.829884, 1.542692], [4.701997, 0.016621, 2.200359], [3.3586, 2.199751, 2.879008], [4.701997, 4.541954, 3.460631], [3.3586, 6.699629, 4.013869], [4.701997, 2.669439, 5.104376], [4.701997, 5.423666, 15.495387], [6.045394, 1.393475, 14.40488], [4.701997, 3.551151, 13.851642], [6.045394, 5.893353, 13.270019], [4.701997, 8.076483, 12.59137], [6.045394, 2.26322, 11.933703], [4.701997, 4.513511, 11.344831], [6.045394, 6.731529, 10.708282], [4.701997, 0.893481, 10.059166], [6.045394, 3.169433, 9.45009], [4.701997, 5.391766, 8.800973], [6.045394, 7.609784, 8.164425], [4.701997, 1.799694, 7.575553], [6.045394, 4.046812, 6.917886], [4.701997, 6.229941, 6.239237], [6.045394, 0.511763, 5.657614], [0.671807, 7.581341, 16.048625], [2.015203, 1.863163, 16.630248], [0.671807, 4.046292, 17.308897], [2.015203, 6.29341, 17.966564], [0.671807, 0.483321, 18.555436], [2.015203, 2.701338, 19.191984], [0.671807, 4.923671, 19.841101], [2.015203, 7.199623, 20.450177], [6.045394, 1.361575, 0.317271], [7.388791, 3.579593, 0.95382], [6.045394, 5.829884, 1.542692], [7.388791, 0.016621, 2.200359], [6.045394, 2.199751, 2.879008], [7.388791, 4.541954, 3.460631], [6.045394, 6.699629, 4.013869], [7.388791, 2.669439, 5.104376], [7.388791, 5.423666, 15.495387], [0.671807, 1.393475, 14.40488], [7.388791, 3.551151, 13.851642], [0.671807, 5.893353, 13.270019], [7.388791, 8.076483, 12.59137], [0.671807, 2.26322, 11.933703], [7.388791, 4.513511, 11.344831], [0.671807, 6.731529, 10.708282], [7.388791, 0.893481, 10.059166], [0.671807, 3.169433, 9.45009], [7.388791, 5.391766, 8.800973], [0.671807, 7.609784, 8.164425], [7.388791, 1.799694, 7.575553], [0.671807, 4.046812, 6.917886], [7.388791, 6.229941, 6.239237], [0.671807, 0.511763, 5.657614]]}}, {"cell": "Σ9(221) tilt boundary with one Nb", "site": "in place of one Rh, 0.0 Å from site 6, with like sites only 2.68 Å apart, 12 neighbours at 2.66–2.74 Å and the next at 3.77", "energy_from_the_grain_eV": -0.158, "k_mesh": [4, 4, 2], "energy_eV": -614006.9496456095, "stress_GPa": [[-0.3873, -0.0, -0.0], [-0.0, -1.223, 0.0264], [-0.0, 0.0264, -1.2361]], "total_site_moment_bohr_magnetons": 0.0, "start_made_by": "relaxation in the learned potential PET-OMat", "start_angstrom": {"symbols": ["Rh", "Rh", "Rh", "Rh", "Rh", "Rh", "Rh", "Rh", "Rh", "Rh", "Rh", "Rh", "Rh", "Rh", "Rh", "Rh", "Rh", "Rh", "Rh", "Rh", "Rh", "Rh", "Rh", "Rh", "Rh", "Rh", "Rh", "Rh", "Rh", "Rh", "Rh", "Rh", "Rh", "Rh", "Rh", "Rh", "Rh", "Rh", "Rh", "Rh", "Rh", "Rh", "Rh", "Rh", "Rh", "Rh", "Rh", "Rh", "Rh", "Rh", "Rh", "Rh", "Rh", "Rh", "Rh", "Rh", "Rh", "Rh", "Rh", "Rh", "Rh", "Rh", "Rh", "Rh", "Rh", "Rh", "Rh", "Rh", "Rh", "Rh", "Rh", "Nb", "Rh", "Rh", "Rh", "Rh", "Rh", "Rh", "Rh", "Rh", "Rh", "Rh", "Rh", "Rh", "Rh", "Rh", "Rh", "Rh", "Rh", "Rh", "Rh", "Rh", "Rh", "Rh", "Rh", "Rh"], "cell": [[8.060381, 0.0, 0.0], [0.0, 8.060381, 0.0], [0.0, 0.0, 20.782022]], "positions": [[3.359223, 7.597434, 16.056341], [4.716253, 1.917813, 16.579437], [3.357575, 4.067904, 17.310331], [4.703875, 6.323431, 17.977894], [3.356099, 0.508671, 18.550884], [4.717952, 2.706733, 19.181764], [3.359947, 4.945421, 19.844107], [4.678489, 7.228934, 20.462195], [0.668627, 1.41134, 0.321485], [2.016147, 3.621889, 0.95923], [0.671348, 5.852208, 1.56576], [2.016147, 0.054746, 2.225391], [0.670758, 2.253814, 2.864972], [2.016147, 4.564329, 3.496633], [0.670638, 6.724288, 4.02198], [2.016147, 2.637021, 5.10241], [2.016147, 5.433802, 15.479774], [3.35352, 1.376174, 14.396547], [2.016147, 3.54277, 13.856352], [3.361826, 5.872399, 13.260777], [2.016147, 8.055283, 12.589419], [3.360073, 2.24647, 11.937119], [2.016147, 4.493789, 11.344836], [3.359315, 6.708438, 10.704635], [2.016147, 0.873757, 10.064409], [3.359863, 3.150486, 9.456212], [2.016147, 5.366883, 8.798836], [3.359565, 7.583397, 8.170239], [2.016147, 1.781764, 7.586571], [3.359095, 4.018749, 6.919438], [2.016147, 6.197975, 6.231341], [3.360152, 0.492785, 5.691066], [6.046338, 7.602646, 16.070304], [7.376423, 1.917813, 16.579437], [6.046338, 4.080742, 17.318603], [7.388801, 6.323431, 17.977894], [6.046338, 0.515217, 18.557352], [7.374723, 2.706733, 19.181764], [6.046338, 4.954957, 19.845251], [7.414187, 7.228934, 20.462195], [3.363668, 1.41134, 0.321485], [4.719496, 3.645539, 0.972672], [3.360947, 5.852208, 1.56576], [4.702229, 0.047623, 2.203551], [3.361537, 2.253814, 2.864972], [4.709724, 4.557452, 3.537129], [3.361657, 6.724288, 4.02198], [4.705161, 2.630698, 5.10724], [4.703153, 5.448205, 15.496245], [6.046338, 1.368762, 14.388837], [4.702864, 3.53806, 13.876731], [6.046338, 5.869282, 13.264764], [4.702595, 8.05533, 12.589374], [6.046338, 2.248236, 11.936504], [4.703156, 4.492308, 11.350797], [6.046338, 6.708726, 10.708204], [4.703285, 0.872949, 10.064925], [6.046338, 3.15069, 9.456215], [4.70316, 5.367157, 8.800037], [6.046338, 7.582636, 8.170825], [4.702675, 1.780535, 7.588889], [6.046338, 4.018563, 6.92201], [4.704645, 6.19473, 6.229039], [6.046338, 0.488752, 5.692289], [0.673072, 7.597434, 16.056341], [2.016147, 1.894088, 16.620718], [0.67472, 4.067904, 17.310331], [2.016147, 6.313361, 17.958686], [0.676196, 0.508671, 18.550884], [2.016147, 2.726564, 19.19099], [0.672348, 4.945421, 19.844107], [2.016147, 7.24338, 20.482379], [6.046338, 1.395477, 0.322166], [7.37318, 3.645539, 0.972672], [6.046338, 5.854724, 1.557134], [7.390447, 0.047623, 2.203551], [6.046338, 2.233375, 2.867614], [7.382952, 4.557452, 3.537129], [6.046338, 6.733926, 4.013451], [7.387515, 2.630698, 5.10724], [7.389523, 5.448205, 15.496245], [0.678775, 1.376174, 14.396547], [7.389812, 3.53806, 13.876731], [0.670469, 5.872399, 13.260777], [7.390081, 8.05533, 12.589374], [0.672222, 2.24647, 11.937119], [7.38952, 4.492308, 11.350797], [0.67298, 6.708438, 10.704635], [7.389391, 0.872949, 10.064925], [0.672432, 3.150486, 9.456212], [7.389516, 5.367157, 8.800037], [0.67273, 7.583397, 8.170239], [7.390001, 1.780535, 7.588889], [0.6732, 4.018749, 6.919438], [7.388031, 6.19473, 6.229039], [0.672143, 0.492785, 5.691066]]}, "relaxed_by_dft_angstrom": {"symbols": ["Rh", "Rh", "Rh", "Rh", "Rh", "Rh", "Rh", "Rh", "Rh", "Rh", "Rh", "Rh", "Rh", "Rh", "Rh", "Rh", "Rh", "Rh", "Rh", "Rh", "Rh", "Rh", "Rh", "Rh", "Rh", "Rh", "Rh", "Rh", "Rh", "Rh", "Rh", "Rh", "Rh", "Rh", "Rh", "Rh", "Rh", "Rh", "Rh", "Rh", "Rh", "Rh", "Rh", "Rh", "Rh", "Rh", "Rh", "Rh", "Rh", "Rh", "Rh", "Rh", "Rh", "Rh", "Rh", "Rh", "Rh", "Rh", "Rh", "Rh", "Rh", "Rh", "Rh", "Rh", "Rh", "Rh", "Rh", "Rh", "Rh", "Rh", "Rh", "Nb", "Rh", "Rh", "Rh", "Rh", "Rh", "Rh", "Rh", "Rh", "Rh", "Rh", "Rh", "Rh", "Rh", "Rh", "Rh", "Rh", "Rh", "Rh", "Rh", "Rh", "Rh", "Rh", "Rh", "Rh"], "cell": [[8.060381, 0.0, 0.0], [0.0, 8.060381, 0.0], [0.0, 0.0, 20.782022]], "positions": [[3.357342, 7.593499, 16.052634], [4.716618, 1.919653, 16.577218], [3.357506, 4.064446, 17.316343], [4.702994, 6.324395, 17.977564], [3.350858, 0.506948, 18.548767], [4.720255, 2.700692, 19.187669], [3.356866, 4.944863, 19.845797], [4.671115, 7.225691, 20.458059], [0.672941, 1.405789, 0.321889], [2.016147, 3.616402, 0.960684], [0.673633, 5.857082, 1.557872], [2.016147, 0.054179, 2.230459], [0.671242, 2.248797, 2.872473], [2.016147, 4.558272, 3.483097], [0.672134, 6.711685, 4.025402], [2.016147, 2.649921, 5.105153], [2.016147, 5.423137, 15.484639], [3.353197, 1.379515, 14.400324], [2.016147, 3.54606, 13.846132], [3.360397, 5.871262, 13.262977], [2.016147, 8.054404, 12.592864], [3.360217, 2.245147, 11.936971], [2.016147, 4.493451, 11.342977], [3.359172, 6.710026, 10.706851], [2.016147, 0.875071, 10.063627], [3.360237, 3.151039, 9.454292], [2.016147, 5.370727, 8.80123], [3.358884, 7.589316, 8.169056], [2.016147, 1.781789, 7.58344], [3.358971, 4.02618, 6.920291], [2.016147, 6.207438, 6.23651], [3.361004, 0.503279, 5.674348], [6.046338, 7.599927, 16.067924], [7.376058, 1.919653, 16.577218], [6.046338, 4.079892, 17.321124], [7.389682, 6.324395, 17.977564], [6.046338, 0.508996, 18.557482], [7.37242, 2.700692, 19.187669], [6.046338, 4.953475, 19.844147], [7.421561, 7.225691, 20.458059], [3.359354, 1.405789, 0.321889], [4.722321, 3.642234, 0.974418], [3.358662, 5.857082, 1.557872], [4.703537, 0.043273, 2.203109], [3.361053, 2.248797, 2.872473], [4.709805, 4.553987, 3.520196], [3.360161, 6.711685, 4.025402], [4.70635, 2.646205, 5.110537], [4.701201, 5.44308, 15.497051], [6.046338, 1.369094, 14.387608], [4.702487, 3.535958, 13.87326], [6.046338, 5.868502, 13.268434], [4.701612, 8.052897, 12.591175], [6.046338, 2.246428, 11.936781], [4.703791, 4.49194, 11.350536], [6.046338, 6.710063, 10.7115], [4.70347, 0.873285, 10.064801], [6.046338, 3.151622, 9.454787], [4.702893, 5.371742, 8.80211], [6.046338, 7.588639, 8.17009], [4.70339, 1.780212, 7.587501], [6.046338, 4.025993, 6.925172], [4.704762, 6.204115, 6.237529], [6.046338, 0.497657, 5.677986], [0.674953, 7.593499, 16.052634], [2.016147, 1.889462, 16.62833], [0.674789, 4.064446, 17.316343], [2.016147, 6.320716, 17.970612], [0.681437, 0.506948, 18.548767], [2.016147, 2.723072, 19.196533], [0.675429, 4.944863, 19.845797], [2.016147, 7.241914, 20.486453], [6.046338, 1.391361, 0.320228], [7.370355, 3.642234, 0.974418], [6.046338, 5.863392, 1.55305], [7.389139, 0.043273, 2.203109], [6.046338, 2.225766, 2.873853], [7.382871, 4.553987, 3.520196], [6.046338, 6.719769, 4.018169], [7.386326, 2.646205, 5.110537], [7.391475, 5.44308, 15.497051], [0.679098, 1.379515, 14.400324], [7.390188, 3.535958, 13.87326], [0.671898, 5.871262, 13.262977], [7.391064, 8.052897, 12.591175], [0.672078, 2.245147, 11.936971], [7.388885, 4.49194, 11.350536], [0.673123, 6.710026, 10.706851], [7.389206, 0.873285, 10.064801], [0.672058, 3.151039, 9.454292], [7.389783, 5.371742, 8.80211], [0.673411, 7.589316, 8.169056], [7.389286, 1.780212, 7.587501], [0.673323, 4.02618, 6.920291], [7.387914, 6.204115, 6.237529], [0.671291, 0.503279, 5.674348]]}}, {"cell": "Σ9(221) tilt boundary with one Nb", "site": "in place of one Rh, 0.2 Å from site 2, with like sites only 2.69 Å apart, 11 neighbours at 2.49–3.05 Å and the next at 3.60", "energy_from_the_grain_eV": -0.104, "k_mesh": [4, 4, 2], "energy_eV": -614006.8946929072, "stress_GPa": [[-0.1916, -0.0, -0.0], [-0.0, -1.1799, -0.0494], [-0.0, -0.0494, -1.2759]], "total_site_moment_bohr_magnetons": 0.0, "start_made_by": "relaxation in the learned potential PET-OMat", "start_angstrom": {"symbols": ["Rh", "Rh", "Rh", "Rh", "Rh", "Rh", "Rh", "Rh", "Rh", "Rh", "Rh", "Rh", "Rh", "Rh", "Rh", "Rh", "Rh", "Rh", "Rh", "Rh", "Rh", "Rh", "Rh", "Rh", "Rh", "Rh", "Rh", "Rh", "Rh", "Rh", "Rh", "Rh", "Rh", "Rh", "Rh", "Rh", "Rh", "Rh", "Rh", "Rh", "Rh", "Rh", "Rh", "Rh", "Rh", "Rh", "Rh", "Rh", "Rh", "Rh", "Rh", "Rh", "Rh", "Rh", "Rh", "Rh", "Rh", "Rh", "Rh", "Rh", "Rh", "Rh", "Rh", "Rh", "Nb", "Rh", "Rh", "Rh", "Rh", "Rh", "Rh", "Rh", "Rh", "Rh", "Rh", "Rh", "Rh", "Rh", "Rh", "Rh", "Rh", "Rh", "Rh", "Rh", "Rh", "Rh", "Rh", "Rh", "Rh", "Rh", "Rh", "Rh", "Rh", "Rh", "Rh", "Rh"], "cell": [[8.060381, 0.0, 0.0], [0.0, 8.060381, 0.0], [0.0, 0.0, 20.782022]], "positions": [[3.347047, 7.580597, 16.052187], [4.702941, 1.853706, 16.643487], [3.374576, 4.055235, 17.356414], [4.702941, 6.28006, 17.982361], [3.361806, 0.472639, 18.562511], [4.702941, 2.682555, 19.213486], [3.367494, 4.910429, 19.87676], [4.702941, 7.195634, 20.461049], [0.672751, 1.369799, 0.352298], [2.014015, 3.582353, 0.968465], [0.672751, 5.832612, 1.547437], [2.017543, 0.015164, 2.210464], [0.672751, 2.19702, 2.886199], [2.014764, 4.549176, 3.474891], [0.672751, 6.704307, 4.020569], [2.015649, 2.672191, 5.109007], [2.043904, 5.349305, 15.511229], [3.349934, 1.41984, 14.41454], [2.022587, 3.58308, 13.77684], [3.362096, 5.914043, 13.287764], [2.01288, 8.08883, 12.615763], [3.363241, 2.268281, 11.926951], [2.019632, 4.532511, 11.327144], [3.357945, 6.748648, 10.714809], [2.017015, 0.9003, 10.060859], [3.361196, 3.179799, 9.449059], [2.016651, 5.405457, 8.801336], [3.359382, 7.617896, 8.165282], [2.016414, 1.807771, 7.577461], [3.360096, 4.056145, 6.920218], [2.015624, 6.236983, 6.241697], [3.360098, 0.517731, 5.663197], [6.058835, 7.580597, 16.052187], [7.379562, 1.863248, 16.652194], [6.031306, 4.055235, 17.356414], [7.406048, 6.303468, 17.964721], [6.044076, 0.472639, 18.562511], [7.39239, 2.69202, 19.207402], [6.038389, 4.910429, 19.87676], [7.393991, 7.202945, 20.453839], [3.355908, 1.35664, 0.331114], [4.702941, 3.581088, 0.965345], [3.357956, 5.834214, 1.558199], [4.702941, 0.018189, 2.211993], [3.361785, 2.202173, 2.886344], [4.702941, 4.546336, 3.473449], [3.360431, 6.703562, 4.024529], [4.702941, 2.672856, 5.11142], [4.702941, 5.408234, 15.516369], [6.055949, 1.41984, 14.41454], [4.702941, 3.561691, 13.843095], [6.043787, 5.914043, 13.287764], [4.702941, 8.08985, 12.601784], [6.042641, 2.268281, 11.926951], [4.702941, 4.530516, 11.348056], [6.047937, 6.748648, 10.714809], [4.702941, 0.89974, 10.058807], [6.044687, 3.179799, 9.449059], [4.702941, 5.404395, 8.807647], [6.046501, 7.617896, 8.165282], [4.702941, 1.809445, 7.581071], [6.045786, 4.056145, 6.920218], [4.702941, 6.236916, 6.246399], [6.045785, 0.517731, 5.663197], [0.672751, 7.517642, 15.872052], [2.02632, 1.863248, 16.652194], [0.672751, 4.042863, 17.332516], [1.999834, 6.303468, 17.964721], [0.672751, 0.473139, 18.518663], [2.013492, 2.69202, 19.207402], [0.672751, 4.923217, 19.847048], [2.011891, 7.202945, 20.453839], [6.049975, 1.35664, 0.331114], [7.391868, 3.582353, 0.968465], [6.047927, 5.834214, 1.558199], [7.38834, 0.015164, 2.210464], [6.044097, 2.202173, 2.886344], [7.391119, 4.549176, 3.474891], [6.045451, 6.703562, 4.024529], [7.390234, 2.672191, 5.109007], [7.361978, 5.349305, 15.511229], [0.672751, 1.470018, 14.408591], [7.383296, 3.58308, 13.77684], [0.672751, 5.905633, 13.301732], [7.393002, 8.08883, 12.615763], [0.672751, 2.271662, 11.907352], [7.38625, 4.532511, 11.327144], [0.672751, 6.746781, 10.719061], [7.388868, 0.9003, 10.060859], [0.672751, 3.181883, 9.441832], [7.389231, 5.405457, 8.801336], [0.672751, 7.618497, 8.167737], [7.389469, 1.807771, 7.577461], [0.672751, 4.055167, 6.919951], [7.390258, 6.236983, 6.241697], [0.672751, 0.516248, 5.663864]]}, "relaxed_by_dft_angstrom": {"symbols": ["Rh", "Rh", "Rh", "Rh", "Rh", "Rh", "Rh", "Rh", "Rh", "Rh", "Rh", "Rh", "Rh", "Rh", "Rh", "Rh", "Rh", "Rh", "Rh", "Rh", "Rh", "Rh", "Rh", "Rh", "Rh", "Rh", "Rh", "Rh", "Rh", "Rh", "Rh", "Rh", "Rh", "Rh", "Rh", "Rh", "Rh", "Rh", "Rh", "Rh", "Rh", "Rh", "Rh", "Rh", "Rh", "Rh", "Rh", "Rh", "Rh", "Rh", "Rh", "Rh", "Rh", "Rh", "Rh", "Rh", "Rh", "Rh", "Rh", "Rh", "Rh", "Rh", "Rh", "Rh", "Nb", "Rh", "Rh", "Rh", "Rh", "Rh", "Rh", "Rh", "Rh", "Rh", "Rh", "Rh", "Rh", "Rh", "Rh", "Rh", "Rh", "Rh", "Rh", "Rh", "Rh", "Rh", "Rh", "Rh", "Rh", "Rh", "Rh", "Rh", "Rh", "Rh", "Rh", "Rh"], "cell": [[8.060381, 0.0, 0.0], [0.0, 8.060381, 0.0], [0.0, 0.0, 20.782022]], "positions": [[3.34425, 7.591091, 16.068316], [4.702941, 1.864094, 16.625921], [3.376869, 4.058952, 17.355532], [4.702941, 6.285183, 17.988072], [3.357775, 0.478786, 18.559698], [4.702941, 2.681115, 19.211911], [3.371285, 4.909523, 19.876058], [4.702941, 7.196742, 20.461568], [0.672751, 1.371667, 0.348231], [2.012705, 3.580979, 0.969588], [0.672751, 5.833427, 1.544019], [2.01738, 0.014808, 2.210488], [0.672751, 2.189642, 2.890622], [2.014402, 4.548154, 3.467801], [0.672751, 6.698682, 4.022021], [2.017092, 2.679468, 5.109422], [2.046991, 5.36271, 15.511622], [3.350676, 1.407077, 14.405831], [2.016501, 3.572834, 13.79853], [3.364263, 5.902043, 13.279167], [2.014023, 8.083198, 12.607078], [3.362161, 2.273957, 11.930211], [2.017292, 4.52763, 11.333027], [3.358691, 6.742791, 10.710792], [2.017139, 0.902605, 10.063485], [3.361484, 3.179466, 9.449358], [2.015976, 5.405725, 8.801089], [3.36018, 7.620377, 8.165556], [2.017368, 1.807874, 7.575421], [3.359123, 4.061114, 6.92095], [2.014934, 6.244107, 6.245563], [3.360749, 0.522337, 5.657303], [6.061632, 7.591091, 16.068316], [7.376482, 1.877162, 16.637826], [6.029014, 4.058952, 17.355532], [7.407532, 6.301715, 17.968917], [6.048108, 0.478786, 18.559698], [7.391431, 2.69612, 19.206406], [6.034598, 4.909523, 19.876058], [7.39577, 7.203261, 20.452184], [3.354344, 1.355519, 0.329521], [4.702941, 3.574293, 0.973121], [3.358657, 5.835149, 1.557537], [4.702941, 0.017321, 2.212443], [3.362056, 2.198504, 2.89225], [4.702941, 4.543801, 3.468368], [3.359806, 6.700047, 4.026177], [4.702941, 2.680565, 5.115706], [4.702941, 5.418791, 15.517685], [6.055206, 1.407077, 14.405831], [4.702941, 3.549856, 13.861341], [6.04162, 5.902043, 13.279167], [4.702941, 8.083901, 12.595789], [6.043721, 2.273957, 11.930211], [4.702941, 4.527455, 11.351388], [6.047191, 6.742791, 10.710792], [4.702941, 0.900115, 10.062616], [6.044398, 3.179466, 9.449358], [4.702941, 5.403108, 8.804621], [6.045703, 7.620377, 8.165556], [4.702941, 1.810397, 7.582233], [6.046759, 4.061114, 6.92095], [4.702941, 6.241491, 6.246697], [6.045133, 0.522337, 5.657303], [0.672751, 7.502924, 15.899393], [2.0294, 1.877162, 16.637826], [0.672751, 4.040816, 17.324298], [1.998351, 6.301715, 17.968917], [0.672751, 0.483958, 18.500936], [2.014451, 2.69612, 19.206406], [0.672751, 4.923628, 19.845392], [2.010113, 7.203261, 20.452184], [6.051538, 1.355519, 0.329521], [7.393178, 3.580979, 0.969588], [6.047225, 5.835149, 1.557537], [7.388503, 0.014808, 2.210488], [6.043826, 2.198504, 2.89225], [7.39148, 4.548154, 3.467801], [6.046077, 6.700047, 4.026177], [7.388791, 2.679468, 5.109422], [7.358891, 5.36271, 15.511622], [0.672751, 1.433353, 14.405455], [7.389382, 3.572834, 13.79853], [0.672751, 5.904342, 13.303883], [7.391859, 8.083198, 12.607078], [0.672751, 2.270324, 11.903048], [7.388591, 4.52763, 11.333027], [0.672751, 6.7409, 10.719567], [7.388743, 0.902605, 10.063485], [0.672751, 3.180514, 9.438902], [7.389906, 5.405725, 8.801089], [0.672751, 7.621072, 8.171021], [7.388515, 1.807874, 7.575421], [0.672751, 4.05945, 6.918416], [7.390948, 6.244107, 6.245563], [0.672751, 0.519955, 5.659004]]}}, {"cell": "Σ9(221) tilt boundary with one Nb", "site": "in place of one Rh, 0.1 Å from site 4, with like sites only 2.69 Å apart, 11 neighbours at 2.63–2.74 Å and the next at 3.64", "energy_from_the_grain_eV": 0.03, "k_mesh": [4, 4, 2], "energy_eV": -614006.7630995736, "stress_GPa": [[-0.542, -0.0, -0.0], [-0.0, -1.4075, -0.1824], [-0.0, -0.1824, -1.0326]], "total_site_moment_bohr_magnetons": 0.0, "start_made_by": "relaxation in the learned potential PET-OMat", "start_angstrom": {"symbols": ["Rh", "Rh", "Rh", "Rh", "Rh", "Rh", "Rh", "Rh", "Rh", "Rh", "Rh", "Rh", "Rh", "Rh", "Rh", "Rh", "Rh", "Rh", "Rh", "Rh", "Rh", "Rh", "Rh", "Rh", "Rh", "Rh", "Rh", "Rh", "Rh", "Rh", "Rh", "Rh", "Rh", "Rh", "Rh", "Rh", "Rh", "Rh", "Rh", "Rh", "Rh", "Rh", "Rh", "Rh", "Rh", "Rh", "Rh", "Rh", "Rh", "Rh", "Rh", "Rh", "Rh", "Rh", "Rh", "Rh", "Rh", "Rh", "Rh", "Rh", "Rh", "Rh", "Rh", "Rh", "Rh", "Rh", "Nb", "Rh", "Rh", "Rh", "Rh", "Rh", "Rh", "Rh", "Rh", "Rh", "Rh", "Rh", "Rh", "Rh", "Rh", "Rh", "Rh", "Rh", "Rh", "Rh", "Rh", "Rh", "Rh", "Rh", "Rh", "Rh", "Rh", "Rh", "Rh", "Rh"], "cell": [[8.060381, 0.0, 0.0], [0.0, 8.060381, 0.0], [0.0, 0.0, 20.782022]], "positions": [[3.385075, 7.611376, 16.101762], [4.702941, 1.933399, 16.607954], [3.336986, 4.097083, 17.303988], [4.702941, 6.315522, 17.989891], [3.374965, 0.54235, 18.573976], [4.702941, 2.73975, 19.184015], [3.359307, 4.948802, 19.846591], [4.702941, 7.222316, 20.460123], [0.672751, 1.391935, 0.324014], [2.012699, 3.611282, 0.958124], [0.672751, 5.861084, 1.578781], [2.014142, 0.045994, 2.212835], [0.672751, 2.233508, 2.874205], [2.018668, 4.558494, 3.485665], [0.672751, 6.718537, 4.017417], [2.014824, 2.649344, 5.10601], [2.015603, 5.534683, 15.455884], [3.363056, 1.350695, 14.402574], [2.012854, 3.527141, 13.915], [3.368938, 5.83285, 13.22017], [2.017351, 8.043069, 12.590532], [3.358461, 2.242096, 11.950314], [2.014449, 4.47357, 11.344917], [3.360244, 6.702297, 10.703366], [2.015643, 0.872401, 10.068084], [3.359672, 3.142555, 9.453645], [2.015919, 5.366379, 8.799102], [3.359652, 7.587548, 8.170544], [2.016043, 1.77788, 7.581614], [3.358929, 4.02435, 6.920474], [2.016393, 6.207708, 6.237098], [3.36003, 0.499443, 5.674465], [6.020808, 7.611376, 16.101762], [7.38193, 1.884149, 16.623209], [6.068896, 4.097083, 17.303988], [7.392031, 6.326173, 17.980457], [6.030918, 0.54235, 18.573976], [7.393821, 2.744171, 19.195727], [6.046575, 4.948802, 19.846591], [7.391365, 7.23099, 20.460757], [3.36869, 1.383721, 0.341538], [4.702941, 3.609484, 0.959339], [3.356354, 5.85132, 1.551262], [4.702941, 0.04475, 2.204039], [3.359705, 2.231942, 2.880481], [4.702941, 4.559625, 3.482125], [3.362605, 6.720547, 4.014297], [4.702941, 2.651799, 5.106185], [4.702941, 5.48414, 15.482391], [6.042826, 1.350695, 14.402574], [4.702941, 3.527794, 13.904062], [6.036945, 5.83285, 13.22017], [4.702941, 8.042843, 12.589328], [6.047421, 2.242096, 11.950314], [4.702941, 4.471426, 11.337893], [6.045639, 6.702297, 10.703366], [4.702941, 0.872862, 10.067938], [6.04621, 3.142555, 9.453645], [4.702941, 5.366183, 8.796466], [6.04623, 7.587548, 8.170544], [4.702941, 1.778726, 7.582019], [6.046953, 4.02435, 6.920474], [4.702941, 6.206759, 6.234451], [6.045852, 0.499443, 5.674465], [0.672751, 7.628279, 16.107207], [2.023952, 1.884149, 16.623209], [0.672751, 4.065771, 17.217024], [2.013851, 6.326173, 17.980457], [0.672751, 0.527746, 18.574114], [2.012062, 2.744171, 19.195727], [0.672751, 4.950592, 19.829475], [2.014518, 7.23099, 20.460757], [6.037192, 1.383721, 0.341538], [7.393183, 3.611282, 0.958124], [6.049528, 5.85132, 1.551262], [7.39174, 0.045994, 2.212835], [6.046177, 2.231942, 2.880481], [7.387214, 4.558494, 3.485665], [6.043277, 6.720547, 4.014297], [7.391059, 2.649344, 5.10601], [7.390279, 5.534683, 15.455884], [0.672751, 1.349935, 14.398712], [7.393029, 3.527141, 13.915], [0.672751, 5.846382, 13.228116], [7.388532, 8.043069, 12.590532], [0.672751, 2.242483, 11.951056], [7.391433, 4.47357, 11.344917], [0.672751, 6.703015, 10.702701], [7.390239, 0.872401, 10.068084], [0.672751, 3.142734, 9.453558], [7.389963, 5.366379, 8.799102], [0.672751, 7.587612, 8.170089], [7.389839, 1.77788, 7.581614], [0.672751, 4.024449, 6.920841], [7.38949, 6.207708, 6.237098], [0.672751, 0.496788, 5.674632]]}, "relaxed_by_dft_angstrom": {"symbols": ["Rh", "Rh", "Rh", "Rh", "Rh", "Rh", "Rh", "Rh", "Rh", "Rh", "Rh", "Rh", "Rh", "Rh", "Rh", "Rh", "Rh", "Rh", "Rh", "Rh", "Rh", "Rh", "Rh", "Rh", "Rh", "Rh", "Rh", "Rh", "Rh", "Rh", "Rh", "Rh", "Rh", "Rh", "Rh", "Rh", "Rh", "Rh", "Rh", "Rh", "Rh", "Rh", "Rh", "Rh", "Rh", "Rh", "Rh", "Rh", "Rh", "Rh", "Rh", "Rh", "Rh", "Rh", "Rh", "Rh", "Rh", "Rh", "Rh", "Rh", "Rh", "Rh", "Rh", "Rh", "Rh", "Rh", "Nb", "Rh", "Rh", "Rh", "Rh", "Rh", "Rh", "Rh", "Rh", "Rh", "Rh", "Rh", "Rh", "Rh", "Rh", "Rh", "Rh", "Rh", "Rh", "Rh", "Rh", "Rh", "Rh", "Rh", "Rh", "Rh", "Rh", "Rh", "Rh", "Rh"], "cell": [[8.060381, 0.0, 0.0], [0.0, 8.060381, 0.0], [0.0, 0.0, 20.782022]], "positions": [[3.387257, 7.597586, 16.078376], [4.702941, 1.908519, 16.630431], [3.335161, 4.08463, 17.305807], [4.702941, 6.314956, 17.982621], [3.378037, 0.530218, 18.574121], [4.702941, 2.733876, 19.188086], [3.357913, 4.947979, 19.837603], [4.702941, 7.214429, 20.462876], [0.672751, 1.388012, 0.326301], [2.011662, 3.607692, 0.952066], [0.672751, 5.85833, 1.585478], [2.013556, 0.044544, 2.214791], [0.672751, 2.237798, 2.873468], [2.01806, 4.55571, 3.481099], [0.672751, 6.719635, 4.019813], [2.014558, 2.653997, 5.107917], [2.005897, 5.509039, 15.46811], [3.366572, 1.375248, 14.410459], [2.010434, 3.535558, 13.890326], [3.368677, 5.847125, 13.232671], [2.018084, 8.052116, 12.598614], [3.359406, 2.242591, 11.946845], [2.014585, 4.485349, 11.347343], [3.359738, 6.71033, 10.70975], [2.015899, 0.875248, 10.066264], [3.359297, 3.146303, 9.454364], [2.015829, 5.370874, 8.804308], [3.359573, 7.590366, 8.170317], [2.015994, 1.779945, 7.582305], [3.358195, 4.029226, 6.922703], [2.017059, 6.208783, 6.238159], [3.359568, 0.503846, 5.67013], [6.018625, 7.597586, 16.078376], [7.391489, 1.871281, 16.633236], [6.070721, 4.08463, 17.305807], [7.395541, 6.326979, 17.973652], [6.027845, 0.530218, 18.574121], [7.395043, 2.736822, 19.192091], [6.047969, 4.947979, 19.837603], [7.394056, 7.225037, 20.459308], [3.371013, 1.3779, 0.344343], [4.702941, 3.607189, 0.956402], [3.354316, 5.846211, 1.550285], [4.702941, 0.040223, 2.21008], [3.35839, 2.231959, 2.882271], [4.702941, 4.557618, 3.47776], [3.364274, 6.717453, 4.015135], [4.702941, 2.659576, 5.109225], [4.702941, 5.461348, 15.49045], [6.03931, 1.375248, 14.410459], [4.702941, 3.541405, 13.871283], [6.037205, 5.847125, 13.232671], [4.702941, 8.050593, 12.598134], [6.046477, 2.242591, 11.946845], [4.702941, 4.482762, 11.336711], [6.046144, 6.71033, 10.70975], [4.702941, 0.872807, 10.064378], [6.046585, 3.146303, 9.454364], [4.702941, 5.370407, 8.801153], [6.046309, 7.590366, 8.170317], [4.702941, 1.781914, 7.582233], [6.047688, 4.029226, 6.922703], [4.702941, 6.209686, 6.23674], [6.046315, 0.503846, 5.67013], [0.672751, 7.621681, 16.082849], [2.014393, 1.871281, 16.633236], [0.672751, 4.047701, 17.23189], [2.010342, 6.326979, 17.973652], [0.672751, 0.51883, 18.572533], [2.01084, 2.736822, 19.192091], [0.672751, 4.948056, 19.820867], [2.011826, 7.225037, 20.459308], [6.034869, 1.3779, 0.344343], [7.39422, 3.607692, 0.952066], [6.051566, 5.846211, 1.550285], [7.392327, 0.044544, 2.214791], [6.047493, 2.231959, 2.882271], [7.387822, 4.55571, 3.481099], [6.041608, 6.717453, 4.015135], [7.391324, 2.653997, 5.107917], [7.399986, 5.509039, 15.46811], [0.672751, 1.37539, 14.399289], [7.395448, 3.535558, 13.890326], [0.672751, 5.863561, 13.243648], [7.387798, 8.052116, 12.598614], [0.672751, 2.242734, 11.945179], [7.391297, 4.485349, 11.347343], [0.672751, 6.712495, 10.708754], [7.389983, 0.875248, 10.066264], [0.672751, 3.146857, 9.453633], [7.390053, 5.370874, 8.804308], [0.672751, 7.590188, 8.171145], [7.389888, 1.779945, 7.582305], [0.672751, 4.029249, 6.922499], [7.388823, 6.208783, 6.238159], [0.672751, 0.499317, 5.673638]]}}, {"cell": "clean Σ5(100) twist boundary", "k_mesh": [4, 4, 2], "energy_eV": -641516.1895458375, "stress_GPa": [[0.8023, 0.0, -0.0], [0.0, 0.8023, -0.0], [-0.0, -0.0, -0.1472]], "total_site_moment_bohr_magnetons": 0.0, "start_made_by": "relaxation in the learned potential PET-OMat", "start_angstrom": {"symbols": ["Rh", "Rh", "Rh", "Rh", "Rh", "Rh", "Rh", "Rh", "Rh", "Rh", "Rh", "Rh", "Rh", "Rh", "Rh", "Rh", "Rh", "Rh", "Rh", "Rh", "Rh", "Rh", "Rh", "Rh", "Rh", "Rh", "Rh", "Rh", "Rh", "Rh", "Rh", "Rh", "Rh", "Rh", "Rh", "Rh", "Rh", "Rh", "Rh", "Rh", "Rh", "Rh", "Rh", "Rh", "Rh", "Rh", "Rh", "Rh", "Rh", "Rh", "Rh", "Rh", "Rh", "Rh", "Rh", "Rh", "Rh", "Rh", "Rh", "Rh", "Rh", "Rh", "Rh", "Rh", "Rh", "Rh", "Rh", "Rh", "Rh", "Rh", "Rh", "Rh", "Rh", "Rh", "Rh", "Rh", "Rh", "Rh", "Rh", "Rh", "Rh", "Rh", "Rh", "Rh", "Rh", "Rh", "Rh", "Rh", "Rh", "Rh", "Rh", "Rh", "Rh", "Rh", "Rh", "Rh", "Rh", "Rh", "Rh", "Rh"], "cell": [[8.060381, -2.686794, 0.0], [2.686794, 8.060381, 0.0], [0.0, 0.0, 19.503282]], "positions": [[8.083359, 2.701958, 15.791338], [2.668111, 2.695696, 15.791338], [2.692072, 5.36479, 15.791338], [8.062528, -2.67476, 15.519738], [8.059397, 0.032864, 15.791338], [9.422802, 4.045449, 17.599945], [4.035563, 4.025347, 17.599945], [6.715907, 1.372307, 17.599945], [1.328668, 1.352205, 17.599945], [1.345544, 4.042224, 17.627482], [0.002148, 0.012033, 0.010569], [8.048191, 0.004111, 0.010569], [8.054606, 2.713164, 0.010569], [2.696864, 2.68449, 0.010569], [2.703279, 5.393543, 0.010569], [1.328668, 1.352205, 1.924476], [1.345544, 4.042224, 1.896938], [9.422802, 4.045449, 1.924476], [4.035563, 4.025347, 1.924476], [6.715907, 1.372307, 1.924476], [2.668111, 2.695696, 3.733082], [2.692072, 5.36479, 3.733082], [5.375735, 2.698827, 4.004682], [8.059397, 0.032864, 3.733082], [8.083359, 2.701958, 3.733082], [2.972624, 6.206444, 13.484723], [7.778846, -0.80879, 13.484723], [7.241705, 2.98251, 13.484723], [9.405925, 1.35543, 13.756323], [3.509765, 2.415144, 13.484723], [7.537876, 1.098317, 11.676117], [1.602657, 2.174174, 11.676117], [9.148812, 3.22348, 11.676117], [3.213594, 4.299337, 11.676117], [5.375735, 2.698827, 11.64858], [9.405925, 1.35543, 9.76221], [3.480039, 2.423431, 9.76221], [2.964337, 6.176718, 9.76221], [7.787133, -0.779064, 9.76221], [7.271431, 2.974223, 9.76221], [3.213594, 4.299337, 7.848304], [8.062528, -2.67476, 7.875841], [7.537876, 1.098317, 7.848304], [1.602657, 2.174174, 7.848304], [9.148812, 3.22348, 7.848304], [7.778846, -0.80879, 6.039697], [7.241705, 2.98251, 6.039697], [9.405925, 1.35543, 5.768097], [3.509765, 2.415144, 6.039697], [2.972624, 6.206444, 6.039697], [2.709772, 0.015165, 15.791338], [8.041698, 5.382489, 15.791338], [5.378866, -0.008797, 15.791338], [5.375735, 2.698827, 15.519738], [5.372603, 5.406451, 15.791338], [4.049214, 1.358655, 17.599945], [6.722357, -1.34824, 17.599945], [4.029113, 6.745894, 17.599945], [6.702255, 4.038999, 17.599945], [4.032338, -1.331364, 17.627482], [5.375735, 2.698827, 0.010569], [5.361397, 5.377698, 0.010569], [2.681018, 0.026371, 0.010569], [8.070451, 5.371283, 0.010569], [5.390072, 0.019956, 0.010569], [6.702255, 4.038999, 1.924476], [4.032338, -1.331364, 1.896938], [4.049214, 1.358655, 1.924476], [6.722357, -1.34824, 1.924476], [4.029113, 6.745894, 1.924476], [8.041698, 5.382489, 3.733082], [5.378866, -0.008797, 3.733082], [8.062528, -2.67476, 4.004682], [5.372603, 5.406451, 3.733082], [2.709772, 0.015165, 3.733082], [5.659418, 0.832857, 13.484723], [5.092052, 4.564797, 13.484723], [1.868117, 0.295716, 13.484723], [4.032338, -1.331364, 13.756323], [8.883352, 5.101938, 13.484723], [4.851082, 6.471904, 11.676117], [6.976245, 4.860968, 11.676117], [3.775225, 0.536686, 11.676117], [5.900388, -1.07425, 11.676117], [8.062528, -2.67476, 11.64858], [4.032338, -1.331364, 9.76221], [8.853626, 5.110225, 9.76221], [5.65113, 0.803131, 9.76221], [5.100339, 4.594523, 9.76221], [1.897844, 0.287429, 9.76221], [5.900388, -1.07425, 7.848304], [5.375735, 2.698827, 7.875841], [4.851082, 6.471904, 7.848304], [6.976245, 4.860968, 7.848304], [3.775225, 0.536686, 7.848304], [5.092052, 4.564797, 6.039697], [1.868117, 0.295716, 6.039697], [4.032338, -1.331364, 5.768097], [8.883352, 5.101938, 6.039697], [5.659418, 0.832857, 6.039697]]}, "relaxed_by_dft_angstrom": {"symbols": ["Rh", "Rh", "Rh", "Rh", "Rh", "Rh", "Rh", "Rh", "Rh", "Rh", "Rh", "Rh", "Rh", "Rh", "Rh", "Rh", "Rh", "Rh", "Rh", "Rh", "Rh", "Rh", "Rh", "Rh", "Rh", "Rh", "Rh", "Rh", "Rh", "Rh", "Rh", "Rh", "Rh", "Rh", "Rh", "Rh", "Rh", "Rh", "Rh", "Rh", "Rh", "Rh", "Rh", "Rh", "Rh", "Rh", "Rh", "Rh", "Rh", "Rh", "Rh", "Rh", "Rh", "Rh", "Rh", "Rh", "Rh", "Rh", "Rh", "Rh", "Rh", "Rh", "Rh", "Rh", "Rh", "Rh", "Rh", "Rh", "Rh", "Rh", "Rh", "Rh", "Rh", "Rh", "Rh", "Rh", "Rh", "Rh", "Rh", "Rh", "Rh", "Rh", "Rh", "Rh", "Rh", "Rh", "Rh", "Rh", "Rh", "Rh", "Rh", "Rh", "Rh", "Rh", "Rh", "Rh", "Rh", "Rh", "Rh", "Rh"], "cell": [[8.060381, -2.686794, 0.0], [2.686794, 8.060381, 0.0], [0.0, 0.0, 19.503282]], "positions": [[8.09272, 2.694908, 15.78222], [2.65875, 2.702746, 15.78222], [2.685023, 5.35543, 15.78222], [8.062528, -2.674761, 15.528626], [8.066447, 0.042224, 15.78222], [9.417969, 4.045945, 17.601695], [4.03606, 4.030181, 17.601695], [6.71541, 1.367473, 17.601695], [1.333501, 1.351709, 17.601695], [1.345544, 4.042224, 17.639641], [0.002147, 0.012033, 0.010569], [8.04953, 7.3e-05, 0.010569], [8.050569, 2.711825, 0.010569], [2.700901, 2.685829, 0.010569], [2.701939, 5.397581, 0.010569], [1.333501, 1.351709, 1.922726], [1.345544, 4.042224, 1.884779], [9.417969, 4.045945, 1.922726], [4.03606, 4.030181, 1.922726], [6.71541, 1.367473, 1.922726], [2.65875, 2.702746, 3.7422], [2.685023, 5.35543, 3.7422], [5.375735, 2.698827, 3.995795], [8.066447, 0.042224, 3.7422], [8.09272, 2.694908, 3.7422], [2.9726, 6.218163, 13.493841], [7.778869, -0.820509, 13.493841], [7.229986, 2.982486, 13.493841], [9.405925, 1.35543, 13.747436], [3.521483, 2.415168, 13.493841], [7.535373, 1.094152, 11.674367], [1.606822, 2.171672, 11.674367], [9.144648, 3.225982, 11.674367], [3.216097, 4.303502, 11.674367], [5.375735, 2.698827, 11.63642], [9.405925, 1.35543, 9.76221], [3.477612, 2.426925, 9.76221], [2.960843, 6.174292, 9.76221], [7.790626, -0.776638, 9.76221], [7.273857, 2.970729, 9.76221], [3.216097, 4.303502, 7.850054], [8.062528, -2.674761, 7.888], [7.535373, 1.094152, 7.850054], [1.606822, 2.171672, 7.850054], [9.144648, 3.225982, 7.850054], [7.778869, -0.820509, 6.030579], [7.229986, 2.982486, 6.030579], [9.405925, 1.35543, 5.776985], [3.521483, 2.415168, 6.030579], [2.9726, 6.218163, 6.030579], [2.719132, 0.008115, 15.78222], [8.032337, 5.389539, 15.78222], [5.371816, -0.018158, 15.78222], [5.375735, 2.698827, 15.528626], [5.379654, 5.415812, 15.78222], [4.044381, 1.359152, 17.601695], [6.722853, -1.343407, 17.601695], [4.028616, 6.741061, 17.601695], [6.707088, 4.038502, 17.601695], [4.032338, -1.331364, 17.639641], [5.375735, 2.698827, 0.010569], [5.362737, 5.373661, 0.010569], [2.676981, 0.025032, 0.010569], [8.074489, 5.372622, 0.010569], [5.388733, 0.023993, 0.010569], [6.707088, 4.038502, 1.922726], [4.032338, -1.331364, 1.884779], [4.044381, 1.359152, 1.922726], [6.722853, -1.343407, 1.922726], [4.028616, 6.741061, 1.922726], [8.032337, 5.389539, 3.7422], [5.371816, -0.018158, 3.7422], [8.062528, -2.674761, 3.995795], [5.379654, 5.415812, 3.7422], [2.719132, 0.008115, 3.7422], [5.659394, 0.844576, 13.493841], [5.092076, 4.553078, 13.493841], [1.856399, 0.295693, 13.493841], [4.032338, -1.331364, 13.747436], [8.895071, 5.101961, 13.493841], [4.84858, 6.46774, 11.674367], [6.98041, 4.858465, 11.674367], [3.77106, 0.539189, 11.674367], [5.90289, -1.070086, 11.674367], [8.062528, -2.674761, 11.63642], [4.032338, -1.331364, 9.76221], [8.8512, 5.113719, 9.76221], [5.647637, 0.800705, 9.76221], [5.103833, 4.596949, 9.76221], [1.90027, 0.283935, 9.76221], [5.90289, -1.070086, 7.850054], [5.375735, 2.698827, 7.888], [4.84858, 6.46774, 7.850054], [6.98041, 4.858465, 7.850054], [3.77106, 0.539189, 7.850054], [5.092076, 4.553078, 6.030579], [1.856399, 0.295693, 6.030579], [4.032338, -1.331364, 5.776985], [8.895071, 5.101961, 6.030579], [5.659394, 0.844576, 6.030579]]}}, {"cell": "Σ5(100) twist boundary with one Nb", "site": "in place of one Rh, 0.1 Å from site 3, with like sites only 2.67 Å apart, 12 neighbours at 2.63–2.76 Å and the next at 3.74", "energy_from_the_grain_eV": -0.207, "k_mesh": [4, 4, 2], "energy_eV": -639666.7965791596, "stress_GPa": [[0.1047, 0.0441, 0.0352], [0.0441, 0.0692, -0.2279], [0.0352, -0.2279, -0.6893]], "total_site_moment_bohr_magnetons": 0.0, "start_made_by": "relaxation in the learned potential PET-OMat", "start_angstrom": {"symbols": ["Rh", "Rh", "Rh", "Rh", "Rh", "Rh", "Rh", "Rh", "Rh", "Rh", "Rh", "Rh", "Rh", "Rh", "Rh", "Rh", "Rh", "Nb", "Rh", "Rh", "Rh", "Rh", "Rh", "Rh", "Rh", "Rh", "Rh", "Rh", "Rh", "Rh", "Rh", "Rh", "Rh", "Rh", "Rh", "Rh", "Rh", "Rh", "Rh", "Rh", "Rh", "Rh", "Rh", "Rh", "Rh", "Rh", "Rh", "Rh", "Rh", "Rh", "Rh", "Rh", "Rh", "Rh", "Rh", "Rh", "Rh", "Rh", "Rh", "Rh", "Rh", "Rh", "Rh", "Rh", "Rh", "Rh", "Rh", "Rh", "Rh", "Rh", "Rh", "Rh", "Rh", "Rh", "Rh", "Rh", "Rh", "Rh", "Rh", "Rh", "Rh", "Rh", "Rh", "Rh", "Rh", "Rh", "Rh", "Rh", "Rh", "Rh", "Rh", "Rh", "Rh", "Rh", "Rh", "Rh", "Rh", "Rh", "Rh", "Rh"], "cell": [[8.060381, -2.686794, 0.0], [2.686794, 8.060381, 0.0], [0.0, 0.0, 19.503282]], "positions": [[8.097687, 2.679178, 15.783095], [2.656047, 2.681322, 15.777628], [2.692027, 5.339413, 15.778165], [8.066157, -2.683668, 15.532765], [8.072004, 0.029775, 15.782395], [9.423366, 4.029313, 17.601112], [4.057255, 3.99939, 17.582736], [6.707015, 1.339004, 17.584868], [1.348338, 1.348417, 17.591306], [1.352778, 4.026569, 17.639128], [0.011767, -0.007726, -0.000179], [8.054981, -0.016163, 0.011765], [8.057111, 2.696595, 0.009016], [2.704877, 2.661475, 0.009833], [2.70451, 5.374631, 0.00711], [1.331187, 1.294143, 1.924336], [1.350423, 4.017203, 1.886091], [9.432789, 4.018435, 1.986562], [4.012815, 4.013559, 1.927892], [6.72228, 1.377994, 1.923725], [2.652376, 2.656263, 3.744036], [2.707233, 5.296605, 3.785003], [5.367701, 2.703105, 4.005065], [8.07465, 0.007354, 3.733084], [8.070026, 2.629029, 3.764641], [2.968029, 6.239997, 13.498551], [7.773318, -0.800504, 13.492685], [7.225762, 3.006773, 13.502348], [9.404371, 1.37152, 13.747108], [3.519813, 2.440156, 13.48993], [7.530845, 1.118037, 11.68024], [1.603452, 2.196121, 11.67958], [9.140455, 3.249695, 11.679607], [3.210372, 4.328155, 11.678257], [5.373842, 2.724066, 11.640069], [9.40093, 1.38309, 9.76931], [3.473749, 2.451758, 9.768679], [2.957127, 6.20201, 9.768404], [7.786618, -0.748004, 9.769384], [7.270703, 2.99552, 9.768896], [3.209416, 4.330174, 7.858432], [8.061641, -2.641272, 7.896531], [7.529645, 1.122098, 7.857535], [1.602768, 2.201023, 7.858078], [9.140616, 3.254126, 7.858763], [7.773885, -0.792083, 6.041581], [7.223668, 3.026708, 6.048609], [9.397347, 1.373158, 5.789873], [3.519571, 2.445577, 6.041541], [2.964296, 6.250548, 6.04482], [2.725147, -0.012205, 15.780432], [8.036495, 5.373996, 15.783064], [5.379977, -0.030071, 15.774814], [5.37426, 2.695248, 15.530204], [5.385299, 5.401839, 15.782196], [4.045285, 1.341072, 17.60067], [6.729985, -1.359449, 17.599866], [4.032671, 6.722505, 17.601909], [6.714108, 4.019026, 17.601427], [4.024504, -1.337156, 17.626487], [5.378556, 2.68139, 0.007234], [5.366582, 5.35455, 0.010647], [2.687046, 0.000261, 0.011934], [8.079201, 5.356398, -0.005293], [5.398087, 0.008802, 0.006405], [6.716328, 4.024536, 1.927959], [4.076396, -1.35827, 1.885412], [4.049956, 1.337343, 1.922525], [6.725224, -1.366013, 1.927584], [4.037039, 6.711422, 1.933913], [8.020605, 5.383986, 3.765553], [5.385017, -0.022803, 3.752668], [8.085713, -2.674417, 3.999303], [5.394714, 5.402686, 3.743659], [2.739421, -0.023106, 3.748603], [5.654571, 0.867399, 13.496124], [5.087447, 4.575563, 13.491036], [1.85418, 0.319983, 13.501443], [4.035234, -1.31552, 13.750597], [8.893275, 5.125041, 13.492361], [4.843458, 6.492112, 11.680026], [6.977502, 4.882069, 11.678932], [3.767476, 0.563018, 11.67927], [5.898007, -1.047484, 11.67746], [8.059411, -2.650169, 11.640354], [4.027634, -1.303518, 9.770778], [8.848335, 5.13918, 9.768466], [5.642544, 0.828241, 9.769049], [5.099404, 4.624589, 9.770081], [1.89688, 0.309926, 9.771566], [5.899355, -1.040301, 7.857245], [5.371684, 2.730203, 7.897906], [4.842148, 6.495274, 7.861213], [6.977044, 4.890902, 7.860797], [3.76837, 0.569897, 7.860849], [5.08497, 4.582268, 6.041955], [1.86016, 0.32586, 6.040424], [4.014137, -1.289902, 5.82207], [8.89588, 5.131966, 6.044713], [5.655618, 0.876242, 6.034958]]}, "relaxed_by_dft_angstrom": {"symbols": ["Rh", "Rh", "Rh", "Rh", "Rh", "Rh", "Rh", "Rh", "Rh", "Rh", "Rh", "Rh", "Rh", "Rh", "Rh", "Rh", "Rh", "Nb", "Rh", "Rh", "Rh", "Rh", "Rh", "Rh", "Rh", "Rh", "Rh", "Rh", "Rh", "Rh", "Rh", "Rh", "Rh", "Rh", "Rh", "Rh", "Rh", "Rh", "Rh", "Rh", "Rh", "Rh", "Rh", "Rh", "Rh", "Rh", "Rh", "Rh", "Rh", "Rh", "Rh", "Rh", "Rh", "Rh", "Rh", "Rh", "Rh", "Rh", "Rh", "Rh", "Rh", "Rh", "Rh", "Rh", "Rh", "Rh", "Rh", "Rh", "Rh", "Rh", "Rh", "Rh", "Rh", "Rh", "Rh", "Rh", "Rh", "Rh", "Rh", "Rh", "Rh", "Rh", "Rh", "Rh", "Rh", "Rh", "Rh", "Rh", "Rh", "Rh", "Rh", "Rh", "Rh", "Rh", "Rh", "Rh", "Rh", "Rh", "Rh", "Rh"], "cell": [[8.060381, -2.686794, 0.0], [2.686794, 8.060381, 0.0], [0.0, 0.0, 19.503282]], "positions": [[8.093146, 2.674998, 15.78497], [2.658994, 2.675651, 15.776754], [2.694143, 5.337529, 15.778497], [8.067318, -2.684784, 15.540668], [8.072399, 0.025407, 15.786343], [9.42272, 4.026274, 17.603997], [4.059041, 3.997443, 17.583214], [6.706929, 1.333261, 17.586886], [1.349226, 1.348219, 17.591872], [1.353857, 4.027173, 17.638467], [0.005259, -0.018842, 0.008647], [8.054495, -0.02171, 0.012521], [8.062499, 2.696389, 0.014401], [2.701928, 2.657852, 0.009053], [2.697849, 5.374989, 0.011869], [1.325893, 1.294283, 1.925575], [1.346842, 4.021367, 1.888608], [9.439191, 4.015464, 2.00042], [4.01096, 4.009993, 1.926584], [6.726192, 1.375165, 1.920297], [2.65514, 2.650507, 3.743044], [2.707084, 5.293579, 3.786278], [5.369396, 2.696379, 3.996221], [8.072573, 0.006153, 3.733241], [8.066426, 2.631809, 3.759747], [2.966624, 6.241964, 13.500546], [7.774193, -0.796616, 13.49317], [7.228687, 3.009857, 13.501709], [9.404028, 1.375527, 13.744948], [3.518975, 2.447223, 13.488167], [7.530826, 1.121014, 11.679736], [1.603853, 2.198207, 11.678474], [9.140697, 3.253767, 11.677602], [3.211336, 4.332449, 11.677527], [5.373681, 2.727406, 11.640862], [9.400881, 1.386348, 9.768926], [3.473041, 2.454543, 9.767998], [2.957746, 6.204254, 9.766586], [7.78652, -0.743951, 9.769211], [7.269534, 2.999619, 9.766941], [3.209575, 4.331088, 7.857224], [8.060519, -2.637709, 7.894075], [7.529328, 1.128544, 7.855455], [1.600695, 2.20264, 7.857391], [9.141952, 3.258088, 7.857954], [7.774073, -0.787223, 6.042286], [7.227675, 3.034213, 6.047296], [9.396961, 1.373637, 5.798548], [3.517652, 2.447495, 6.039768], [2.964964, 6.251083, 6.04429], [2.725216, -0.013964, 15.781396], [8.036734, 5.371108, 15.787069], [5.381943, -0.030885, 15.773562], [5.374464, 2.69194, 15.529242], [5.384426, 5.396985, 15.785548], [4.045549, 1.337443, 17.602929], [6.729946, -1.365408, 17.601921], [4.029735, 6.720583, 17.603939], [6.716687, 4.01484, 17.605139], [4.020758, -1.338755, 17.625105], [5.379633, 2.6799, 0.00748], [5.363807, 5.353234, 0.011721], [2.68506, -0.004549, 0.015038], [8.084066, 5.347649, -0.000606], [5.400349, 0.003721, 0.006801], [6.718984, 4.024562, 1.925308], [4.077517, -1.363728, 1.887092], [4.049356, 1.33212, 1.920099], [6.729069, -1.376685, 1.928318], [4.028792, 6.706073, 1.934758], [8.022259, 5.378169, 3.763329], [5.384935, -0.024082, 3.750573], [8.085849, -2.681524, 3.985429], [5.393274, 5.394537, 3.741206], [2.738594, -0.026232, 3.747], [5.653035, 0.869705, 13.495988], [5.088212, 4.583078, 13.490334], [1.858178, 0.323933, 13.501916], [4.037275, -1.310649, 13.743027], [8.892371, 5.129187, 13.493278], [4.843052, 6.495688, 11.680461], [6.977735, 4.88528, 11.6796], [3.768601, 0.565754, 11.677546], [5.899351, -1.04362, 11.675799], [8.0591, -2.646874, 11.642339], [4.028233, -1.302153, 9.768344], [8.84981, 5.142419, 9.767374], [5.641622, 0.832017, 9.767813], [5.099071, 4.627002, 9.769025], [1.896469, 0.312085, 9.770562], [5.900045, -1.036913, 7.856719], [5.370071, 2.732433, 7.893003], [4.842635, 6.498647, 7.859769], [6.976165, 4.894284, 7.861466], [3.768164, 0.57391, 7.860986], [5.081997, 4.587739, 6.040021], [1.863363, 0.326571, 6.039052], [4.017662, -1.288066, 5.820481], [8.893142, 5.139974, 6.047727], [5.656105, 0.877571, 6.03195]]}}, {"cell": "Σ5(100) twist boundary with one Nb", "site": "in place of one Rh, 0.0 Å from site 2, 12 neighbours at 2.72–2.81 Å and the next at 3.75", "energy_from_the_grain_eV": -0.043, "k_mesh": [4, 4, 2], "energy_eV": -639666.6301588801, "stress_GPa": [[0.2649, 0.0, -0.0], [0.0, 0.2649, -0.0], [-0.0, -0.0, -0.8859]], "total_site_moment_bohr_magnetons": 0.0, "start_made_by": "relaxation in the learned potential PET-OMat", "start_angstrom": {"symbols": ["Rh", "Rh", "Rh", "Rh", "Rh", "Rh", "Rh", "Rh", "Rh", "Rh", "Rh", "Rh", "Rh", "Rh", "Rh", "Rh", "Rh", "Rh", "Rh", "Rh", "Rh", "Rh", "Rh", "Rh", "Rh", "Rh", "Rh", "Rh", "Rh", "Rh", "Rh", "Rh", "Rh", "Rh", "Rh", "Rh", "Rh", "Rh", "Rh", "Rh", "Rh", "Rh", "Rh", "Rh", "Rh", "Rh", "Rh", "Rh", "Rh", "Rh", "Rh", "Rh", "Rh", "Rh", "Rh", "Rh", "Rh", "Rh", "Rh", "Rh", "Rh", "Rh", "Rh", "Rh", "Rh", "Rh", "Rh", "Rh", "Rh", "Rh", "Rh", "Rh", "Rh", "Rh", "Rh", "Rh", "Rh", "Rh", "Rh", "Rh", "Rh", "Rh", "Rh", "Rh", "Rh", "Rh", "Rh", "Rh", "Rh", "Rh", "Rh", "Rh", "Rh", "Rh", "Rh", "Rh", "Rh", "Nb", "Rh", "Rh"], "cell": [[8.060381, -2.686794, 0.0], [2.686794, 8.060381, 0.0], [0.0, 0.0, 19.503282]], "positions": [[8.092172, 2.697388, 15.786185], [2.660732, 2.707203, 15.786185], [2.684751, 5.360163, 15.786185], [8.063246, -2.671292, 15.533514], [8.068153, 0.044428, 15.786185], [9.415333, 4.047743, 17.60524], [4.035106, 4.037003, 17.60524], [6.717799, 1.367588, 17.60524], [1.337572, 1.356849, 17.60524], [1.346262, 4.045693, 17.637446], [0.002865, 0.015502, 0.007573], [8.051902, 0.000655, 0.009352], [8.048399, 2.713639, 0.009352], [2.704505, 2.690952, 0.009352], [2.701001, 5.403937, 0.009352], [1.320447, 1.368857, 1.909265], [1.346262, 4.045693, 1.888128], [9.432458, 4.035735, 1.909265], [4.023098, 4.019878, 1.909265], [6.729807, 1.384713, 1.909265], [2.659879, 2.702156, 3.741693], [2.689798, 5.359311, 3.741693], [5.376452, 2.702296, 3.999104], [8.063106, 0.045281, 3.741693], [8.093025, 2.702435, 3.741693], [2.975248, 6.218738, 13.500159], [7.777655, -0.814146, 13.500159], [7.233597, 2.987886, 13.500159], [9.406643, 1.358899, 13.760105], [3.519306, 2.416705, 13.500159], [7.536014, 1.097665, 11.685833], [1.607495, 2.175064, 11.685833], [9.145409, 3.229527, 11.685833], [3.216891, 4.306926, 11.685833], [5.376452, 2.702296, 11.646917], [9.406643, 1.358899, 9.772787], [3.47725, 2.449764, 9.787052], [2.942189, 6.176681, 9.787052], [7.810714, -0.77209, 9.787052], [7.275653, 2.954828, 9.787052], [3.218374, 4.300595, 7.859913], [8.063246, -2.671292, 7.897872], [7.534531, 1.103996, 7.859913], [1.601164, 2.173581, 7.859913], [9.15174, 3.23101, 7.859913], [7.751585, -0.80501, 6.030658], [7.242734, 3.013956, 6.030658], [9.406643, 1.358899, 5.782413], [3.510169, 2.390635, 6.030658], [3.001318, 6.209601, 6.030658], [2.720664, 0.012678, 15.78547], [8.032239, 5.391914, 15.78547], [5.373628, -0.015503, 15.78547], [5.376452, 2.702296, 15.533514], [5.379277, 5.420095, 15.78547], [4.046679, 1.363257, 17.601866], [6.724205, -1.341518, 17.601866], [4.028698, 6.746111, 17.601866], [6.706224, 4.041335, 17.601866], [4.033055, -1.327895, 17.640158], [5.376452, 2.702296, 0.007573], [5.362713, 5.376728, 0.009874], [2.677297, 0.029241, 0.009874], [8.075608, 5.375351, 0.009874], [5.390191, 0.027863, 0.009874], [6.708456, 4.042888, 1.920326], [4.033055, -1.327895, 1.876688], [4.044447, 1.361704, 1.920326], [6.722653, -1.339287, 1.920326], [4.03025, 6.743879, 1.920326], [8.029505, 5.402264, 3.731331], [5.363277, -0.018238, 3.731331], [8.063246, -2.671292, 3.999104], [5.389628, 5.422829, 3.731331], [2.723398, 0.002327, 3.731331], [5.6595, 0.849824, 13.501381], [5.093405, 4.554767, 13.501381], [1.855337, 0.29855, 13.501381], [4.033055, -1.327895, 13.754213], [8.897568, 5.106042, 13.501381], [4.848668, 6.471534, 11.682321], [6.980801, 4.861304, 11.682321], [3.772103, 0.543287, 11.682321], [5.904236, -1.066942, 11.682321], [8.063246, -2.671292, 11.646917], [4.033055, -1.327895, 9.781612], [8.850507, 5.115723, 9.774443], [5.649819, 0.802764, 9.774443], [5.103086, 4.601827, 9.774443], [1.902397, 0.288868, 9.774443], [5.897575, -1.066124, 7.864566], [5.376452, 2.702296, 7.897872], [4.855329, 6.470715, 7.864566], [6.98162, 4.867966, 7.864566], [3.771284, 0.536626, 7.864566], [5.092693, 4.551088, 6.038042], [1.851658, 0.299262, 6.038042], [4.033055, -1.327895, 5.815447], [8.901247, 5.10533, 6.038042], [5.660212, 0.853504, 6.038042]]}, "relaxed_by_dft_angstrom": {"symbols": ["Rh", "Rh", "Rh", "Rh", "Rh", "Rh", "Rh", "Rh", "Rh", "Rh", "Rh", "Rh", "Rh", "Rh", "Rh", "Rh", "Rh", "Rh", "Rh", "Rh", "Rh", "Rh", "Rh", "Rh", "Rh", "Rh", "Rh", "Rh", "Rh", "Rh", "Rh", "Rh", "Rh", "Rh", "Rh", "Rh", "Rh", "Rh", "Rh", "Rh", "Rh", "Rh", "Rh", "Rh", "Rh", "Rh", "Rh", "Rh", "Rh", "Rh", "Rh", "Rh", "Rh", "Rh", "Rh", "Rh", "Rh", "Rh", "Rh", "Rh", "Rh", "Rh", "Rh", "Rh", "Rh", "Rh", "Rh", "Rh", "Rh", "Rh", "Rh", "Rh", "Rh", "Rh", "Rh", "Rh", "Rh", "Rh", "Rh", "Rh", "Rh", "Rh", "Rh", "Rh", "Rh", "Rh", "Rh", "Rh", "Rh", "Rh", "Rh", "Rh", "Rh", "Rh", "Rh", "Rh", "Rh", "Nb", "Rh", "Rh"], "cell": [[8.060381, -2.686794, 0.0], [2.686794, 8.060381, 0.0], [0.0, 0.0, 19.503282]], "positions": [[8.089664, 2.69772, 15.787244], [2.66324, 2.706872, 15.787244], [2.685083, 5.362671, 15.787244], [8.063246, -2.671292, 15.5384], [8.067822, 0.04192, 15.787244], [9.416027, 4.048741, 17.604615], [4.036104, 4.036308, 17.604615], [6.7168, 1.368283, 17.604615], [1.336877, 1.35585, 17.604615], [1.346262, 4.045693, 17.635], [0.002865, 0.015502, 0.01044], [8.050646, 0.003328, 0.008622], [8.051072, 2.714895, 0.008622], [2.701832, 2.689696, 0.008622], [2.702258, 5.401264, 0.008622], [1.323253, 1.368013, 1.909113], [1.346262, 4.045693, 1.887601], [9.429651, 4.036578, 1.909113], [4.023941, 4.022684, 1.909113], [6.728963, 1.381907, 1.909113], [2.663376, 2.70632, 3.743173], [2.685634, 5.362808, 3.743173], [5.376452, 2.702296, 4.000649], [8.06727, 0.041784, 3.743173], [8.089528, 2.698272, 3.743173], [2.972997, 6.218398, 13.499815], [7.779907, -0.813806, 13.499815], [7.233937, 2.985635, 13.499815], [9.406643, 1.358899, 13.759475], [3.518967, 2.418957, 13.499815], [7.537572, 1.094251, 11.686749], [1.61091, 2.176622, 11.686749], [9.141994, 3.227969, 11.686749], [3.215332, 4.310341, 11.686749], [5.376452, 2.702296, 11.646639], [9.406643, 1.358899, 9.772567], [3.478925, 2.45119, 9.785147], [2.940765, 6.178356, 9.785147], [7.812139, -0.773764, 9.785147], [7.27398, 2.953402, 9.785147], [3.221123, 4.299127, 7.858733], [8.063246, -2.671292, 7.895043], [7.531781, 1.105464, 7.858733], [1.599696, 2.170832, 7.858733], [9.153208, 3.23376, 7.858733], [7.742593, -0.797503, 6.032527], [7.250241, 3.022948, 6.032527], [9.406643, 1.358899, 5.790373], [3.502664, 2.381643, 6.032527], [3.010311, 6.202095, 6.032527], [2.720708, 0.013809, 15.784835], [8.032196, 5.390782, 15.784835], [5.374759, -0.015548, 15.784835], [5.376452, 2.702296, 15.5384], [5.378145, 5.420139, 15.784835], [4.046485, 1.362387, 17.602794], [6.723337, -1.341325, 17.602794], [4.029567, 6.745917, 17.602794], [6.706419, 4.042204, 17.602794], [4.033055, -1.327895, 17.639078], [5.376452, 2.702296, 0.01044], [5.361926, 5.376696, 0.009656], [2.677265, 0.030028, 0.009656], [8.075639, 5.374563, 0.009656], [5.390978, 0.027895, 0.009656], [6.705745, 4.041415, 1.922111], [4.033055, -1.327895, 1.87582], [4.047159, 1.363177, 1.922111], [6.724127, -1.341999, 1.922111], [4.028777, 6.74659, 1.922111], [8.029877, 5.403991, 3.72964], [5.36155, -0.017867, 3.72964], [8.063246, -2.671292, 4.000649], [5.391354, 5.422459, 3.72964], [2.723027, 0.0006, 3.72964], [5.658928, 0.848586, 13.500357], [5.093976, 4.556005, 13.500357], [1.856574, 0.297978, 13.500357], [4.033055, -1.327895, 13.749353], [8.89633, 5.106613, 13.500357], [4.847964, 6.472054, 11.680749], [6.980281, 4.860601, 11.680749], [3.772623, 0.54399, 11.680749], [5.90494, -1.067463, 11.680749], [8.063246, -2.671292, 11.646639], [4.033055, -1.327895, 9.77788], [8.851164, 5.114841, 9.772872], [5.650701, 0.80342, 9.772872], [5.102203, 4.601171, 9.772872], [1.90174, 0.289751, 9.772872], [5.894517, -1.070772, 7.862081], [5.376452, 2.702296, 7.895043], [4.858387, 6.475364, 7.862081], [6.976972, 4.871024, 7.862081], [3.775933, 0.533567, 7.862081], [5.098076, 4.555068, 6.03876], [1.855637, 0.293878, 6.03876], [4.033055, -1.327895, 5.830976], [8.897267, 5.110714, 6.03876], [5.654828, 0.849523, 6.03876]]}}, {"cell": "Σ5(100) twist boundary with one Nb", "site": "in place of one Rh, 0.1 Å from site 1, with like sites only 2.46 Å apart, 10 neighbours at 2.44–2.74 Å and the next at 3.33", "energy_from_the_grain_eV": -0.002, "k_mesh": [4, 4, 2], "energy_eV": -639666.5909025199, "stress_GPa": [[0.2057, 0.0347, 0.0552], [0.0347, 0.1845, 0.1373], [0.0552, 0.1373, -0.7706]], "total_site_moment_bohr_magnetons": 0.0, "start_made_by": "relaxation in the learned potential PET-OMat", "start_angstrom": {"symbols": ["Rh", "Rh", "Rh", "Rh", "Rh", "Rh", "Rh", "Rh", "Rh", "Rh", "Rh", "Rh", "Rh", "Rh", "Rh", "Rh", "Rh", "Rh", "Rh", "Rh", "Rh", "Rh", "Rh", "Rh", "Rh", "Rh", "Rh", "Rh", "Rh", "Rh", "Rh", "Rh", "Rh", "Rh", "Rh", "Rh", "Rh", "Rh", "Rh", "Rh", "Rh", "Rh", "Rh", "Rh", "Rh", "Rh", "Rh", "Rh", "Rh", "Rh", "Rh", "Rh", "Rh", "Rh", "Rh", "Rh", "Rh", "Rh", "Rh", "Rh", "Rh", "Rh", "Rh", "Rh", "Rh", "Rh", "Rh", "Rh", "Rh", "Rh", "Rh", "Rh", "Rh", "Rh", "Nb", "Rh", "Rh", "Rh", "Rh", "Rh", "Rh", "Rh", "Rh", "Rh", "Rh", "Rh", "Rh", "Rh", "Rh", "Rh", "Rh", "Rh", "Rh", "Rh", "Rh", "Rh", "Rh", "Rh", "Rh", "Rh"], "cell": [[8.060381, -2.686794, 0.0], [2.686794, 8.060381, 0.0], [0.0, 0.0, 19.503282]], "positions": [[8.105658, 2.709458, 15.776334], [2.669756, 2.716437, 15.785063], [2.69616, 5.371606, 15.784815], [8.066728, -2.66435, 15.530777], [8.080206, 0.053023, 15.784686], [9.42899, 4.066031, 17.599966], [4.050569, 4.044342, 17.596765], [6.730589, 1.376697, 17.599781], [1.34701, 1.364809, 17.60405], [1.361429, 4.057944, 17.636191], [0.0217, 0.025837, 0.009959], [8.049833, 0.031352, -0.005611], [8.063832, 2.728387, 0.005346], [2.717076, 2.700861, 0.005679], [2.700762, 5.396578, -0.016549], [1.356723, 1.371064, 1.917609], [1.367336, 4.07175, 1.874368], [9.429741, 4.067453, 1.917728], [4.050667, 4.057523, 1.915204], [6.733203, 1.372802, 1.924842], [2.670007, 2.755223, 3.731284], [2.702187, 5.405424, 3.741625], [5.368815, 2.66465, 4.001987], [8.117124, 0.054027, 3.749724], [8.102856, 2.709669, 3.742298], [2.962017, 6.215014, 13.493346], [7.768711, -0.825555, 13.50158], [7.216012, 2.976765, 13.499587], [9.398989, 1.354942, 13.752167], [3.509855, 2.40626, 13.497945], [7.523159, 1.08893, 11.682506], [1.594439, 2.164407, 11.681004], [9.132624, 3.215733, 11.682835], [3.203527, 4.295418, 11.683932], [5.362198, 2.692274, 11.644632], [9.390781, 1.348921, 9.772296], [3.463948, 2.420093, 9.770091], [2.947048, 6.163838, 9.773431], [7.777248, -0.782183, 9.773429], [7.259098, 2.960687, 9.771633], [3.204565, 4.296237, 7.857295], [8.017703, -2.686417, 7.917611], [7.520415, 1.085912, 7.856165], [1.589554, 2.180671, 7.871484], [9.131359, 3.214015, 7.855311], [7.767794, -0.828528, 6.032357], [7.215703, 2.970183, 6.031863], [9.404355, 1.353081, 5.787556], [3.505543, 2.387446, 6.028568], [2.968363, 6.212386, 6.045448], [2.731501, 0.023185, 15.778957], [8.038385, 5.405124, 15.787766], [5.384646, -0.007821, 15.783981], [5.382441, 2.703986, 15.534158], [5.390907, 5.430219, 15.77988], [4.057744, 1.373907, 17.602515], [6.736117, -1.330127, 17.601201], [4.041135, 6.755379, 17.601715], [6.71647, 4.051772, 17.599221], [4.043949, -1.313717, 17.641438], [5.405065, 2.734083, -0.011941], [5.373294, 5.397093, 0.010097], [2.690091, 0.041282, 0.009011], [8.101633, 5.376527, -0.005249], [5.401316, 0.041854, 0.010304], [6.714967, 4.046532, 1.913732], [4.041288, -1.310485, 1.879154], [4.061023, 1.373676, 1.922743], [6.741012, -1.331311, 1.916821], [4.051489, 6.779874, 1.940306], [8.022575, 5.399296, 3.739734], [5.40648, -0.02351, 3.748851], [8.078151, -2.657735, 3.995372], [5.399537, 5.419251, 3.748749], [2.754484, 0.045276, 3.82503], [5.647914, 0.838837, 13.493949], [5.078545, 4.547629, 13.502159], [1.844337, 0.289165, 13.497645], [4.023704, -1.3334, 13.750986], [8.884026, 5.094611, 13.499891], [4.837101, 6.460496, 11.680171], [6.970856, 4.84989, 11.681843], [3.759662, 0.531306, 11.680106], [5.890707, -1.077339, 11.684293], [8.049236, -2.681818, 11.642691], [4.019374, -1.341909, 9.772303], [8.835218, 5.104758, 9.775693], [5.63754, 0.792606, 9.772685], [5.091632, 4.583342, 9.774943], [1.885928, 0.276584, 9.769419], [5.890639, -1.080723, 7.857395], [5.359341, 2.687784, 7.895004], [4.835565, 6.44411, 7.876671], [6.971143, 4.835015, 7.866594], [3.758318, 0.528636, 7.8713], [5.082056, 4.541102, 6.03966], [1.839494, 0.277482, 6.087705], [4.02662, -1.349267, 5.793491], [8.883463, 5.089339, 6.032341], [5.639889, 0.833103, 6.048375]]}, "relaxed_by_dft_angstrom": {"symbols": ["Rh", "Rh", "Rh", "Rh", "Rh", "Rh", "Rh", "Rh", "Rh", "Rh", "Rh", "Rh", "Rh", "Rh", "Rh", "Rh", "Rh", "Rh", "Rh", "Rh", "Rh", "Rh", "Rh", "Rh", "Rh", "Rh", "Rh", "Rh", "Rh", "Rh", "Rh", "Rh", "Rh", "Rh", "Rh", "Rh", "Rh", "Rh", "Rh", "Rh", "Rh", "Rh", "Rh", "Rh", "Rh", "Rh", "Rh", "Rh", "Rh", "Rh", "Rh", "Rh", "Rh", "Rh", "Rh", "Rh", "Rh", "Rh", "Rh", "Rh", "Rh", "Rh", "Rh", "Rh", "Rh", "Rh", "Rh", "Rh", "Rh", "Rh", "Rh", "Rh", "Rh", "Rh", "Nb", "Rh", "Rh", "Rh", "Rh", "Rh", "Rh", "Rh", "Rh", "Rh", "Rh", "Rh", "Rh", "Rh", "Rh", "Rh", "Rh", "Rh", "Rh", "Rh", "Rh", "Rh", "Rh", "Rh", "Rh", "Rh"], "cell": [[8.060381, -2.686794, 0.0], [2.686794, 8.060381, 0.0], [0.0, 0.0, 19.503282]], "positions": [[8.104244, 2.715557, 15.774489], [2.67123, 2.718941, 15.787312], [2.697285, 5.371788, 15.785057], [8.067231, -2.661194, 15.53776], [8.074921, 0.05374, 15.784961], [9.430735, 4.065379, 17.596954], [4.049528, 4.046017, 17.598737], [6.7255, 1.383942, 17.597103], [1.345715, 1.366858, 17.604617], [1.354668, 4.057774, 17.632739], [0.022099, 0.028498, 0.011348], [8.046257, 0.036151, -0.005449], [8.063183, 2.730876, 0.006632], [2.712947, 2.699822, 0.009561], [2.699399, 5.396078, -0.017434], [1.354831, 1.371197, 1.918809], [1.369074, 4.069976, 1.878814], [9.431918, 4.069915, 1.922199], [4.047949, 4.055294, 1.915864], [6.73335, 1.379048, 1.927086], [2.680808, 2.749558, 3.734397], [2.705308, 5.411736, 3.742502], [5.369673, 2.651262, 3.98745], [8.121966, 0.05145, 3.750699], [8.106854, 2.714478, 3.744767], [2.960391, 6.212601, 13.493864], [7.769721, -0.826446, 13.501673], [7.217566, 2.972096, 13.496692], [9.397482, 1.352267, 13.74708], [3.507398, 2.40316, 13.499169], [7.524435, 1.0855, 11.682987], [1.595002, 2.161248, 11.680367], [9.133482, 3.213213, 11.681004], [3.204544, 4.29333, 11.683188], [5.361403, 2.68914, 11.646153], [9.391989, 1.346731, 9.770568], [3.463772, 2.416837, 9.770302], [2.947617, 6.163461, 9.771469], [7.778973, -0.785147, 9.770008], [7.260976, 2.957767, 9.771873], [3.208639, 4.295057, 7.858208], [8.02167, -2.687751, 7.906629], [7.521101, 1.085579, 7.855662], [1.587309, 2.179076, 7.868525], [9.132289, 3.212062, 7.850483], [7.765283, -0.824057, 6.031552], [7.21288, 2.968494, 6.029096], [9.405187, 1.34904, 5.790876], [3.503185, 2.392171, 6.041404], [2.969938, 6.208117, 6.048903], [2.729513, 0.028194, 15.779924], [8.042141, 5.412014, 15.788605], [5.385302, -0.001439, 15.788252], [5.38241, 2.709196, 15.539566], [5.392132, 5.43225, 15.780057], [4.056061, 1.37768, 17.605161], [6.734785, -1.326052, 17.604957], [4.040998, 6.756944, 17.603436], [6.719315, 4.057971, 17.598591], [4.043341, -1.309306, 17.642125], [5.404066, 2.737707, -0.007518], [5.374436, 5.398974, 0.012167], [2.690091, 0.044095, 0.012131], [8.102744, 5.377087, -0.004444], [5.399586, 0.045111, 0.016668], [6.715009, 4.054003, 1.917144], [4.038178, -1.309077, 1.882711], [4.061302, 1.373056, 1.929495], [6.738508, -1.329567, 1.915374], [4.045514, 6.77823, 1.935418], [8.011016, 5.406087, 3.745415], [5.404735, -0.020014, 3.747857], [8.091742, -2.652252, 3.986191], [5.393998, 5.427203, 3.750966], [2.731455, 0.037827, 3.811217], [5.647841, 0.834768, 13.493383], [5.078664, 4.547081, 13.50307], [1.846001, 0.283745, 13.496903], [4.02402, -1.336387, 13.747288], [8.883174, 5.089935, 13.501196], [4.835844, 6.457369, 11.677888], [6.970432, 4.84754, 11.681293], [3.759077, 0.5284, 11.679566], [5.891093, -1.080036, 11.683994], [8.048545, -2.683773, 11.64343], [4.02046, -1.345451, 9.772296], [8.834935, 5.102022, 9.774468], [5.639501, 0.78799, 9.773114], [5.092923, 4.578685, 9.774037], [1.884814, 0.273982, 9.766612], [5.891771, -1.087185, 7.855913], [5.361949, 2.686159, 7.896447], [4.839283, 6.445416, 7.872826], [6.969205, 4.833326, 7.863932], [3.761915, 0.527428, 7.872062], [5.081583, 4.535769, 6.03628], [1.8636, 0.273898, 6.079288], [4.020821, -1.343805, 5.801707], [8.888551, 5.091221, 6.025082], [5.63869, 0.832374, 6.0506]]}}], "run_times": ["r²SCAN equation of state in the DFT code (1 atoms): 7 s on 16 vCPUs (AMD EPYC).", "vibrations with the learned potential PET-OMat (108 atoms): 112 s on 16 vCPUs (AMD EPYC).", "search for sites, and vibrations, with the learned potential PET-OMat, 4 runs (88 to 108 atoms): 85 to 218 s each on 16 vCPUs (AMD EPYC, Intel Xeon).", "r²SCAN relaxation, 14 runs (88 to 108 atoms): 40 to 638 s each on 16 vCPUs (AMD EPYC, Intel Xeon).", "search for the boundary's structure with the learned potential PET-OMat, 3 runs (88 to 100 atoms): 59 to 96 s each on 16 vCPUs (AMD EPYC)."]}